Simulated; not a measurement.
{"material": "Zr in Rh at 550 K", "family": "solutes at the grain boundaries of liners, plugs and other chip metals", "design": {"metal": "Rh", "solute": "Zr", "kelvin": 550}, "subject": "A solute's segregation to high-angle grain boundaries of a metal", "method": "The DFT code: r²SCAN with PAW at 420 eV and Gaussian smearing of 0.2 eV, extrapolated to none, with spin where the host is Co, and a starting spin on solutes that may keep one. One solute lies in a crystal of 96 to 128 atoms, or at one of three high-angle boundaries in a periodic bicrystal of 80 to 112. The learned potential PET-OMat (or PET-MAD, for Ti, and for O and F in Co, Mo and W) picks up to four sites at each, and DFT relaxes them. The boundaries' widths, the harmonic vibrations and the thermal expansion come from such a potential. White and Coghlan's isotherm combines the sites. Each energy is corrected, from DFT's stress, for the strain that the cell would release if the grain could swell or the boundary widen. The boundary's stiffness is the potential's.", "check_against_measurements": {"summary": "No usable free energy of one solute was found measured in any of these metals, so the checks are on others. On fourteen pairs in Cu, Ni, Al, Pt and Nb, the change between two solutes was 0.28 eV off, against 0.46 for predicting no change, and on ten in Fe it was 0.55 against 0.35, mostly since P and S were 1.1 and 0.7 eV too strong, with nearly every large change in the right direction. The measured values were about 0.6 of ours, so the error grows with the strength. Four pairs in hcp metals were checked, which is too few for a verdict. Ca and Y in Mg (−0.37 and −0.25 eV) were near the −0.32 and −0.27 that we derived from single boundaries' profiles (Mouhib 2024, whose own value from the peak is about −0.16, and Robson 2016). Co and Cr in Zr were too strong by 1.2 and 0.5 eV, against tracer diffusion's −0.07 and 0 (Corvalán Moya 2007), and the cause is unchecked. In an as-grown Ru film, which needn't be at equilibrium, one impurity that segregates in our calculation wasn't enriched at the boundaries (Wang and co-workers). Nothing checks the deepest site or the added volume, and the clean boundaries' energies, which the reports print, failed a check against hot metals, by threefold in W and Mo.", "properties": {"free energy of segregation to the boundaries": {"bar": "unchecked", "least_change_taken_as_resolved": "0.7 eV"}}, "failed": {"a clean boundary's energy": "an error in a change of 0.60 in the logarithm, against a bar of 0.30 and 0.50 for predicting no change"}}, "limits": "Three ordered boundaries stand for a polycrystal's. The sites fill independently, so solutes neither attract nor repel one another, beyond their own images 5 to 10 Å away. Whether the solute would dissolve or precipitate isn't tested. A site is set aside if the boundary rebuilds around it and stays so without the solute. In the small cell one grain can slide about 1 Å towards a solute. Such sites are kept, and their number is rough. A solute with no preference comes out near −0.05 eV, since the sites that are counted can make several monolayers. The boundaries in Ti, hcp Co and Au include twins or other boundaries of low energy, since some that are more general rebuild in the potential. r²SCAN in the DFT code gives hcp Co a fault of −75 mJ/m², against a measured 27 (Korner 1983), and magnetises Pd, which is held nonmagnetic here. The causes are unchecked. A solute with spin starts from one state in each cell, and no lower one is sought. In test cells of non-magnetic metals, of which only Cu's had a grain boundary, other starts lowered none by more than 0.13 eV, except Co in Au (0.7 eV). At the twist boundaries of Ti and hcp Co, the k-mesh lacks some of the cell's symmetry along its long axis, which the DFT code may warn of. The effect wasn't measured.", "values": [{"property": "volume that one dissolved atom adds", "value": 6.257, "unit": "Å³"}, {"property": "free energy of segregation to the boundaries", "value": -0.57, "unit": "eV"}, {"property": "segregation energy at the deepest site that was calculated", "value": -0.679, "unit": "eV"}], "free_energy_of_segregation_eV_by_kelvin": {"400": -0.589, "500": -0.576, "600": -0.565, "700": -0.556, "800": -0.548, "900": -0.543}, "report": "Rh is fcc here, with a = 3.800 Å and a bulk modulus of 282 GPa.\nIn the grain, Zr (in place of one Rh, 12 neighbours at 2.72 Å and the next at 3.79) changes the volume by +6.26 Å³, or +46% of one Rh atom's. The learned potential PET-OMat relaxed that cell, and r²SCAN's forces on it were too small to ask for a further step.\nThe energy to move one Zr from the grain to each site, without vibrations, so that a negative one attracts it. The learned potential PET-OMat picked and first relaxed these sites, and r²SCAN in the DFT code relaxed them further wherever its forces asked for that. A site's number names a place in that clean boundary, and is the same for every solute in this metal. Its count can take in other sites that are nearly alike.\n  Σ5(210) tilt, clean 1.48 J/m² at 0 K:\n    -0.68 eV, counted as 6.2 sites/nm² (in place of one Rh, 0.4 Å from site 3, 11 neighbours at 2.67–3.04 Å and the next at 3.29)\n    -0.65 eV, counted as 6.2 sites/nm² (in place of one Rh, 0.0 Å from site 2, 12 neighbours at 2.80–2.86 Å and the next at 3.80)\n    -0.64 eV, counted as 6.2 sites/nm² (in place of one Rh, 0.4 Å from site 3, 12 neighbours at 2.68–3.26 Å and the next at 3.52)\n  Σ9(221) tilt, clean 1.19 J/m² at 0 K:\n    -0.42 eV, counted as 9.2 sites/nm² (in place of one Rh, 0.3 Å from site 2, with like sites only 2.69 Å apart, 11 neighbours at 2.52–2.96 Å and the next at 3.46)\n    -0.14 eV, counted as 9.2 sites/nm² (in place of one Rh, 0.2 Å from site 3, with like sites only 2.69 Å apart, 12 neighbours at 2.66–3.13 Å and the next at 3.52)\n    -0.14 eV, counted as 9.2 sites/nm² (in place of one Rh, 0.2 Å from site 4, with like sites only 2.69 Å apart, 11 neighbours at 2.65–2.88 Å and the next at 3.53)\n  Σ5(100) twist, clean 1.22 J/m² at 0 K:\n    -0.56 eV, counted as 5.5 sites/nm² (in place of one Rh, 0.0 Å from site 2, 12 neighbours at 2.77–2.82 Å and the next at 3.74)\n    -0.25 eV, counted as 22.2 sites/nm² (in place of one Rh, 0.1 Å from site 3, with like sites only 2.67 Å apart, 12 neighbours at 2.67–2.79 Å and the next at 3.71)\n    -0.25 eV, counted as 22.2 sites/nm² (in place of one Rh, 0.2 Å from site 1, with like sites only 2.46 Å apart, 10 neighbours at 2.48–2.79 Å and the next at 3.20)\nTo the three boundaries together, at 550 K and a quarter of a monolayer, the free energy of segregation is -0.57 eV. It would be -0.58 without the vibrations and thermal expansion, which are the learned potential's, on the structures that it relaxed.", "cells": [{"cell": "clean grain", "k_mesh": [6, 6, 6], "energy_eV": -692849.3279165209, "stress_GPa": [[-0.2297, 0.0, -0.0], [0.0, -0.2297, 0.0], [-0.0, 0.0, -0.2297]], "total_site_moment_bohr_magnetons": 0.0, "start_made_by": "the ideal lattice", "start_angstrom": {"symbols": ["Rh", "Rh", "Rh", "Rh", "Rh", "Rh", "Rh", "Rh", "Rh", "Rh", "Rh", "Rh", "Rh", "Rh", "Rh", "Rh", "Rh", "Rh", "Rh", "Rh", "Rh", "Rh", "Rh", "Rh", "Rh", "Rh", "Rh", "Rh", "Rh", "Rh", "Rh", "Rh", "Rh", "Rh", "Rh", "Rh", "Rh", "Rh", "Rh", "Rh", "Rh", "Rh", "Rh", "Rh", "Rh", "Rh", "Rh", "Rh", "Rh", "Rh", "Rh", "Rh", "Rh", "Rh", "Rh", "Rh", "Rh", "Rh", "Rh", "Rh", "Rh", "Rh", "Rh", "Rh", "Rh", "Rh", "Rh", "Rh", "Rh", "Rh", "Rh", "Rh", "Rh", "Rh", "Rh", "Rh", "Rh", "Rh", "Rh", "Rh", "Rh", "Rh", "Rh", "Rh", "Rh", "Rh", "Rh", "Rh", "Rh", "Rh", "Rh", "Rh", "Rh", "Rh", "Rh", "Rh", "Rh", "Rh", "Rh", "Rh", "Rh", "Rh", "Rh", "Rh", "Rh", "Rh", "Rh", "Rh"], "cell": [[11.3991, 0.0, 0.0], [0.0, 11.3991, 0.0], [0.0, 0.0, 11.3991]], "positions": [[0.0, 0.0, 0.0], [0.0, 1.89985, 1.89985], [1.89985, 0.0, 1.89985], [1.89985, 1.89985, 0.0], [0.0, 0.0, 3.7997], [0.0, 1.89985, 5.69955], [1.89985, 0.0, 5.69955], [1.89985, 1.89985, 3.7997], [0.0, 0.0, 7.5994], [0.0, 1.89985, 9.49925], [1.89985, 0.0, 9.49925], [1.89985, 1.89985, 7.5994], [0.0, 3.7997, 0.0], [0.0, 5.69955, 1.89985], [1.89985, 3.7997, 1.89985], [1.89985, 5.69955, 0.0], [0.0, 3.7997, 3.7997], [0.0, 5.69955, 5.69955], [1.89985, 3.7997, 5.69955], [1.89985, 5.69955, 3.7997], [0.0, 3.7997, 7.5994], [0.0, 5.69955, 9.49925], [1.89985, 3.7997, 9.49925], [1.89985, 5.69955, 7.5994], [0.0, 7.5994, 0.0], [0.0, 9.49925, 1.89985], [1.89985, 7.5994, 1.89985], [1.89985, 9.49925, 0.0], [0.0, 7.5994, 3.7997], [0.0, 9.49925, 5.69955], [1.89985, 7.5994, 5.69955], [1.89985, 9.49925, 3.7997], [0.0, 7.5994, 7.5994], [0.0, 9.49925, 9.49925], [1.89985, 7.5994, 9.49925], [1.89985, 9.49925, 7.5994], [3.7997, 0.0, 0.0], [3.7997, 1.89985, 1.89985], [5.69955, 0.0, 1.89985], [5.69955, 1.89985, 0.0], [3.7997, 0.0, 3.7997], [3.7997, 1.89985, 5.69955], [5.69955, 0.0, 5.69955], [5.69955, 1.89985, 3.7997], [3.7997, 0.0, 7.5994], [3.7997, 1.89985, 9.49925], [5.69955, 0.0, 9.49925], [5.69955, 1.89985, 7.5994], [3.7997, 3.7997, 0.0], [3.7997, 5.69955, 1.89985], [5.69955, 3.7997, 1.89985], [5.69955, 5.69955, 0.0], [3.7997, 3.7997, 3.7997], [3.7997, 5.69955, 5.69955], [5.69955, 3.7997, 5.69955], [5.69955, 5.69955, 3.7997], [3.7997, 3.7997, 7.5994], [3.7997, 5.69955, 9.49925], [5.69955, 3.7997, 9.49925], [5.69955, 5.69955, 7.5994], [3.7997, 7.5994, 0.0], [3.7997, 9.49925, 1.89985], [5.69955, 7.5994, 1.89985], [5.69955, 9.49925, 0.0], [3.7997, 7.5994, 3.7997], [3.7997, 9.49925, 5.69955], [5.69955, 7.5994, 5.69955], [5.69955, 9.49925, 3.7997], [3.7997, 7.5994, 7.5994], [3.7997, 9.49925, 9.49925], [5.69955, 7.5994, 9.49925], [5.69955, 9.49925, 7.5994], [7.5994, 0.0, 0.0], [7.5994, 1.89985, 1.89985], [9.49925, 0.0, 1.89985], [9.49925, 1.89985, 0.0], [7.5994, 0.0, 3.7997], [7.5994, 1.89985, 5.69955], [9.49925, 0.0, 5.69955], [9.49925, 1.89985, 3.7997], [7.5994, 0.0, 7.5994], [7.5994, 1.89985, 9.49925], [9.49925, 0.0, 9.49925], [9.49925, 1.89985, 7.5994], [7.5994, 3.7997, 0.0], [7.5994, 5.69955, 1.89985], [9.49925, 3.7997, 1.89985], [9.49925, 5.69955, 0.0], [7.5994, 3.7997, 3.7997], [7.5994, 5.69955, 5.69955], [9.49925, 3.7997, 5.69955], [9.49925, 5.69955, 3.7997], [7.5994, 3.7997, 7.5994], [7.5994, 5.69955, 9.49925], [9.49925, 3.7997, 9.49925], [9.49925, 5.69955, 7.5994], [7.5994, 7.5994, 0.0], [7.5994, 9.49925, 1.89985], [9.49925, 7.5994, 1.89985], [9.49925, 9.49925, 0.0], [7.5994, 7.5994, 3.7997], [7.5994, 9.49925, 5.69955], [9.49925, 7.5994, 5.69955], [9.49925, 9.49925, 3.7997], [7.5994, 7.5994, 7.5994], [7.5994, 9.49925, 9.49925], [9.49925, 7.5994, 9.49925], [9.49925, 9.49925, 7.5994]]}, "relaxed_by_dft_angstrom": {"symbols": ["Rh", "Rh", "Rh", "Rh", "Rh", "Rh", "Rh", "Rh", "Rh", "Rh", "Rh", "Rh", "Rh", "Rh", "Rh", "Rh", "Rh", "Rh", "Rh", "Rh", "Rh", "Rh", "Rh", "Rh", "Rh", "Rh", "Rh", "Rh", "Rh", "Rh", "Rh", "Rh", "Rh", "Rh", "Rh", "Rh", "Rh", "Rh", "Rh", "Rh", "Rh", "Rh", "Rh", "Rh", "Rh", "Rh", "Rh", "Rh", "Rh", "Rh", "Rh", "Rh", "Rh", "Rh", "Rh", "Rh", "Rh", "Rh", "Rh", "Rh", "Rh", "Rh", "Rh", "Rh", "Rh", "Rh", "Rh", "Rh", "Rh", "Rh", "Rh", "Rh", "Rh", "Rh", "Rh", "Rh", "Rh", "Rh", "Rh", "Rh", "Rh", "Rh", "Rh", "Rh", "Rh", "Rh", "Rh", "Rh", "Rh", "Rh", "Rh", "Rh", "Rh", "Rh", "Rh", "Rh", "Rh", "Rh", "Rh", "Rh", "Rh", "Rh", "Rh", "Rh", "Rh", "Rh", "Rh", "Rh"], "cell": [[11.3991, 0.0, 0.0], [0.0, 11.3991, 0.0], [0.0, 0.0, 11.3991]], "positions": [[-0.0, -0.0, -0.0], [-0.0, 1.89985, 1.89985], [1.89985, -0.0, 1.89985], [1.89985, 1.89985, -0.0], [-0.0, -0.0, 3.7997], [-0.0, 1.89985, 5.69955], [1.89985, -0.0, 5.69955], [1.89985, 1.89985, 3.7997], [-0.0, -0.0, 7.5994], [-0.0, 1.89985, 9.49925], [1.89985, -0.0, 9.49925], [1.89985, 1.89985, 7.5994], [-0.0, 3.7997, -0.0], [-0.0, 5.69955, 1.89985], [1.89985, 3.7997, 1.89985], [1.89985, 5.69955, -0.0], [-0.0, 3.7997, 3.7997], [-0.0, 5.69955, 5.69955], [1.89985, 3.7997, 5.69955], [1.89985, 5.69955, 3.7997], [-0.0, 3.7997, 7.5994], [-0.0, 5.69955, 9.49925], [1.89985, 3.7997, 9.49925], [1.89985, 5.69955, 7.5994], [-0.0, 7.5994, -0.0], [-0.0, 9.49925, 1.89985], [1.89985, 7.5994, 1.89985], [1.89985, 9.49925, -0.0], [-0.0, 7.5994, 3.7997], [-0.0, 9.49925, 5.69955], [1.89985, 7.5994, 5.69955], [1.89985, 9.49925, 3.7997], [-0.0, 7.5994, 7.5994], [-0.0, 9.49925, 9.49925], [1.89985, 7.5994, 9.49925], [1.89985, 9.49925, 7.5994], [3.7997, -0.0, -0.0], [3.7997, 1.89985, 1.89985], [5.69955, -0.0, 1.89985], [5.69955, 1.89985, -0.0], [3.7997, -0.0, 3.7997], [3.7997, 1.89985, 5.69955], [5.69955, -0.0, 5.69955], [5.69955, 1.89985, 3.7997], [3.7997, -0.0, 7.5994], [3.7997, 1.89985, 9.49925], [5.69955, -0.0, 9.49925], [5.69955, 1.89985, 7.5994], [3.7997, 3.7997, -0.0], [3.7997, 5.69955, 1.89985], [5.69955, 3.7997, 1.89985], [5.69955, 5.69955, -0.0], [3.7997, 3.7997, 3.7997], [3.7997, 5.69955, 5.69955], [5.69955, 3.7997, 5.69955], [5.69955, 5.69955, 3.7997], [3.7997, 3.7997, 7.5994], [3.7997, 5.69955, 9.49925], [5.69955, 3.7997, 9.49925], [5.69955, 5.69955, 7.5994], [3.7997, 7.5994, -0.0], [3.7997, 9.49925, 1.89985], [5.69955, 7.5994, 1.89985], [5.69955, 9.49925, -0.0], [3.7997, 7.5994, 3.7997], [3.7997, 9.49925, 5.69955], [5.69955, 7.5994, 5.69955], [5.69955, 9.49925, 3.7997], [3.7997, 7.5994, 7.5994], [3.7997, 9.49925, 9.49925], [5.69955, 7.5994, 9.49925], [5.69955, 9.49925, 7.5994], [7.5994, -0.0, -0.0], [7.5994, 1.89985, 1.89985], [9.49925, -0.0, 1.89985], [9.49925, 1.89985, -0.0], [7.5994, -0.0, 3.7997], [7.5994, 1.89985, 5.69955], [9.49925, -0.0, 5.69955], [9.49925, 1.89985, 3.7997], [7.5994, -0.0, 7.5994], [7.5994, 1.89985, 9.49925], [9.49925, -0.0, 9.49925], [9.49925, 1.89985, 7.5994], [7.5994, 3.7997, -0.0], [7.5994, 5.69955, 1.89985], [9.49925, 3.7997, 1.89985], [9.49925, 5.69955, -0.0], [7.5994, 3.7997, 3.7997], [7.5994, 5.69955, 5.69955], [9.49925, 3.7997, 5.69955], [9.49925, 5.69955, 3.7997], [7.5994, 3.7997, 7.5994], [7.5994, 5.69955, 9.49925], [9.49925, 3.7997, 9.49925], [9.49925, 5.69955, 7.5994], [7.5994, 7.5994, -0.0], [7.5994, 9.49925, 1.89985], [9.49925, 7.5994, 1.89985], [9.49925, 9.49925, -0.0], [7.5994, 7.5994, 3.7997], [7.5994, 9.49925, 5.69955], [9.49925, 7.5994, 5.69955], [9.49925, 9.49925, 3.7997], [7.5994, 7.5994, 7.5994], [7.5994, 9.49925, 9.49925], [9.49925, 7.5994, 9.49925], [9.49925, 9.49925, 7.5994]]}}, {"cell": "grain with one Zr", "site": "in place of one Rh, 12 neighbours at 2.72 Å and the next at 3.79", "energy_from_the_grain_eV": 0.0, "k_mesh": [6, 6, 6], "energy_eV": -690631.458435436, "stress_GPa": [[-1.4214, 0.0, -0.0], [0.0, -1.4214, -0.0], [-0.0, -0.0, -1.4214]], "total_site_moment_bohr_magnetons": 0.0, "start_made_by": "relaxation in the learned potential PET-OMat", "start_angstrom": {"symbols": ["Zr", "Rh", "Rh", "Rh", "Rh", "Rh", "Rh", "Rh", "Rh", "Rh", "Rh", "Rh", "Rh", "Rh", "Rh", "Rh", "Rh", "Rh", "Rh", "Rh", "Rh", "Rh", "Rh", "Rh", "Rh", "Rh", "Rh", "Rh", "Rh", "Rh", "Rh", "Rh", "Rh", "Rh", "Rh", "Rh", "Rh", "Rh", "Rh", "Rh", "Rh", "Rh", "Rh", "Rh", "Rh", "Rh", "Rh", "Rh", "Rh", "Rh", "Rh", "Rh", "Rh", "Rh", "Rh", "Rh", "Rh", "Rh", "Rh", "Rh", "Rh", "Rh", "Rh", "Rh", "Rh", "Rh", "Rh", "Rh", "Rh", "Rh", "Rh", "Rh", "Rh", "Rh", "Rh", "Rh", "Rh", "Rh", "Rh", "Rh", "Rh", "Rh", "Rh", "Rh", "Rh", "Rh", "Rh", "Rh", "Rh", "Rh", "Rh", "Rh", "Rh", "Rh", "Rh", "Rh", "Rh", "Rh", "Rh", "Rh", "Rh", "Rh", "Rh", "Rh", "Rh", "Rh", "Rh", "Rh"], "cell": [[11.3991, 0.0, 0.0], [0.0, 11.3991, 0.0], [0.0, 0.0, 11.3991]], "positions": [[0.001142, 0.002503, 0.005775], [0.001142, 1.927995, 1.931267], [1.926634, 0.002503, 1.931267], [1.926634, 1.927995, 0.005775], [0.001142, 0.002503, 3.79819], [0.001142, 1.903457, 5.705325], [1.902095, 0.002503, 5.705325], [1.904082, 1.905443, 3.809898], [0.001142, 0.002503, 7.612461], [0.001142, 1.927995, 9.479383], [1.926634, 0.002503, 9.479383], [1.904082, 1.905443, 7.600752], [0.001142, 3.794918, 0.005775], [0.001142, 5.702053, 1.906729], [1.904082, 3.806626, 1.908715], [1.902095, 5.702053, 0.005775], [0.001142, 3.828759, 3.832031], [0.001142, 5.702053, 5.705325], [1.908155, 3.802215, 5.705325], [1.908155, 5.702053, 3.805487], [0.001142, 3.828759, 7.578619], [0.001142, 5.702053, 9.503921], [1.904082, 3.806626, 9.501935], [1.908155, 5.702053, 7.605164], [0.001142, 7.609188, 0.005775], [0.001142, 9.476111, 1.931267], [1.904082, 7.59748, 1.908715], [1.926634, 9.476111, 0.005775], [0.001142, 7.575347, 3.832031], [0.001142, 9.500649, 5.705325], [1.908155, 7.601891, 5.705325], [1.904082, 9.498663, 3.809898], [0.001142, 7.575347, 7.578619], [0.001142, 9.476111, 9.479383], [1.904082, 7.59748, 9.501935], [1.904082, 9.498663, 7.600752], [3.793556, 0.002503, 0.005775], [3.805265, 1.905443, 1.908715], [5.700692, 0.002503, 1.906729], [5.700692, 1.903457, 0.005775], [3.827398, 0.002503, 3.832031], [3.800853, 1.909517, 5.705325], [5.700692, 0.002503, 5.705325], [5.700692, 1.909517, 3.805487], [3.827398, 0.002503, 7.578619], [3.805265, 1.905443, 9.501935], [5.700692, 0.002503, 9.503921], [5.700692, 1.909517, 7.605164], [3.827398, 3.828759, 0.005775], [3.800853, 5.702053, 1.912789], [5.700692, 3.802215, 1.912789], [5.700692, 5.702053, 0.005775], [3.800973, 3.802335, 3.805607], [3.803933, 5.702053, 5.705325], [5.700692, 3.805295, 5.705325], [5.700692, 5.702053, 3.808567], [3.800973, 3.802335, 7.605044], [3.800853, 5.702053, 9.497861], [5.700692, 3.802215, 9.497861], [5.700692, 5.702053, 7.602084], [3.827398, 7.575347, 0.005775], [3.805265, 9.498663, 1.908715], [5.700692, 7.601891, 1.912789], [5.700692, 9.500649, 0.005775], [3.800973, 7.601772, 3.805607], [3.800853, 9.494589, 5.705325], [5.700692, 7.598811, 5.705325], [5.700692, 9.494589, 3.805487], [3.800973, 7.601772, 7.605044], [3.805265, 9.498663, 9.501935], [5.700692, 7.601891, 9.497861], [5.700692, 9.494589, 7.605164], [7.607827, 0.002503, 0.005775], [7.596119, 1.905443, 1.908715], [9.47475, 0.002503, 1.931267], [9.47475, 1.927995, 0.005775], [7.573985, 0.002503, 3.832031], [7.60053, 1.909517, 5.705325], [9.499288, 0.002503, 5.705325], [9.497301, 1.905443, 3.809898], [7.573985, 0.002503, 7.578619], [7.596119, 1.905443, 9.501935], [9.47475, 0.002503, 9.479383], [9.497301, 1.905443, 7.600752], [7.573985, 3.828759, 0.005775], [7.60053, 5.702053, 1.912789], [9.497301, 3.806626, 1.908715], [9.499288, 5.702053, 0.005775], [7.60041, 3.802335, 3.805607], [7.59745, 5.702053, 5.705325], [9.493228, 3.802215, 5.705325], [9.493228, 5.702053, 3.805487], [7.60041, 3.802335, 7.605044], [7.60053, 5.702053, 9.497861], [9.497301, 3.806626, 9.501935], [9.493228, 5.702053, 7.605164], [7.573985, 7.575347, 0.005775], [7.596119, 9.498663, 1.908715], [9.497301, 7.59748, 1.908715], [9.47475, 9.476111, 0.005775], [7.60041, 7.601772, 3.805607], [7.60053, 9.494589, 5.705325], [9.493228, 7.601891, 5.705325], [9.497301, 9.498663, 3.809898], [7.60041, 7.601772, 7.605044], [7.596119, 9.498663, 9.501935], [9.497301, 7.59748, 9.501935], [9.497301, 9.498663, 7.600752]]}, "relaxed_by_dft_angstrom": {"symbols": ["Zr", "Rh", "Rh", "Rh", "Rh", "Rh", "Rh", "Rh", "Rh", "Rh", "Rh", "Rh", "Rh", "Rh", "Rh", "Rh", "Rh", "Rh", "Rh", "Rh", "Rh", "Rh", "Rh", "Rh", "Rh", "Rh", "Rh", "Rh", "Rh", "Rh", "Rh", "Rh", "Rh", "Rh", "Rh", "Rh", "Rh", "Rh", "Rh", "Rh", "Rh", "Rh", "Rh", "Rh", "Rh", "Rh", "Rh", "Rh", "Rh", "Rh", "Rh", "Rh", "Rh", "Rh", "Rh", "Rh", "Rh", "Rh", "Rh", "Rh", "Rh", "Rh", "Rh", "Rh", "Rh", "Rh", "Rh", "Rh", "Rh", "Rh", "Rh", "Rh", "Rh", "Rh", "Rh", "Rh", "Rh", "Rh", "Rh", "Rh", "Rh", "Rh", "Rh", "Rh", "Rh", "Rh", "Rh", "Rh", "Rh", "Rh", "Rh", "Rh", "Rh", "Rh", "Rh", "Rh", "Rh", "Rh", "Rh", "Rh", "Rh", "Rh", "Rh", "Rh", "Rh", "Rh", "Rh", "Rh"], "cell": [[11.3991, 0.0, 0.0], [0.0, 11.3991, 0.0], [0.0, 0.0, 11.3991]], "positions": [[0.001142, 0.002503, 0.005775], [0.001142, 1.927995, 1.931267], [1.926634, 0.002503, 1.931267], [1.926634, 1.927995, 0.005775], [0.001142, 0.002503, 3.79819], [0.001142, 1.903457, 5.705325], [1.902096, 0.002503, 5.705325], [1.904082, 1.905443, 3.809898], [0.001142, 0.002503, 7.61246], [0.001142, 1.927995, 9.479383], [1.926634, 0.002503, 9.479383], [1.904082, 1.905443, 7.600752], [0.001142, 3.794918, 0.005775], [0.001142, 5.702053, 1.906729], [1.904082, 3.806626, 1.908715], [1.902096, 5.702053, 0.005775], [0.001142, 3.828759, 3.832031], [0.001142, 5.702053, 5.705325], [1.908156, 3.802215, 5.705325], [1.908156, 5.702053, 3.805487], [0.001142, 3.828759, 7.578619], [0.001142, 5.702053, 9.503921], [1.904082, 3.806626, 9.501935], [1.908156, 5.702053, 7.605163], [0.001142, 7.609188, 0.005775], [0.001142, 9.476111, 1.931267], [1.904082, 7.59748, 1.908715], [1.926634, 9.476111, 0.005775], [0.001142, 7.575347, 3.832031], [0.001142, 9.500649, 5.705325], [1.908156, 7.601891, 5.705325], [1.904082, 9.498663, 3.809898], [0.001142, 7.575347, 7.578619], [0.001142, 9.476111, 9.479383], [1.904082, 7.59748, 9.501935], [1.904082, 9.498663, 7.600752], [3.793556, 0.002503, 0.005775], [3.805265, 1.905443, 1.908715], [5.700692, 0.002503, 1.906729], [5.700692, 1.903457, 0.005775], [3.827398, 0.002503, 3.832031], [3.800853, 1.909517, 5.705325], [5.700692, 0.002503, 5.705325], [5.700692, 1.909517, 3.805487], [3.827398, 0.002503, 7.578619], [3.805265, 1.905443, 9.501935], [5.700692, 0.002503, 9.503921], [5.700692, 1.909517, 7.605163], [3.827398, 3.828759, 0.005775], [3.800853, 5.702053, 1.912789], [5.700692, 3.802215, 1.912789], [5.700692, 5.702053, 0.005775], [3.800973, 3.802335, 3.805607], [3.803933, 5.702053, 5.705325], [5.700692, 3.805295, 5.705325], [5.700692, 5.702053, 3.808567], [3.800973, 3.802335, 7.605044], [3.800853, 5.702053, 9.497861], [5.700692, 3.802215, 9.497861], [5.700692, 5.702053, 7.602083], [3.827398, 7.575347, 0.005775], [3.805265, 9.498663, 1.908715], [5.700692, 7.601891, 1.912789], [5.700692, 9.500649, 0.005775], [3.800973, 7.601772, 3.805607], [3.800853, 9.494589, 5.705325], [5.700692, 7.598811, 5.705325], [5.700692, 9.494589, 3.805487], [3.800973, 7.601772, 7.605044], [3.805265, 9.498663, 9.501935], [5.700692, 7.601891, 9.497861], [5.700692, 9.494589, 7.605163], [7.607827, 0.002503, 0.005775], [7.596119, 1.905443, 1.908715], [9.47475, 0.002503, 1.931267], [9.47475, 1.927995, 0.005775], [7.573986, 0.002503, 3.832031], [7.60053, 1.909517, 5.705325], [9.499288, 0.002503, 5.705325], [9.497302, 1.905443, 3.809898], [7.573986, 0.002503, 7.578619], [7.596119, 1.905443, 9.501935], [9.47475, 0.002503, 9.479383], [9.497302, 1.905443, 7.600752], [7.573986, 3.828759, 0.005775], [7.60053, 5.702053, 1.912789], [9.497302, 3.806626, 1.908715], [9.499288, 5.702053, 0.005775], [7.60041, 3.802335, 3.805607], [7.59745, 5.702053, 5.705325], [9.493228, 3.802215, 5.705325], [9.493228, 5.702053, 3.805487], [7.60041, 3.802335, 7.605044], [7.60053, 5.702053, 9.497861], [9.497302, 3.806626, 9.501935], [9.493228, 5.702053, 7.605163], [7.573986, 7.575347, 0.005775], [7.596119, 9.498663, 1.908715], [9.497302, 7.59748, 1.908715], [9.47475, 9.476111, 0.005775], [7.60041, 7.601772, 3.805607], [7.60053, 9.494589, 5.705325], [9.493228, 7.601891, 5.705325], [9.497302, 9.498663, 3.809898], [7.60041, 7.601772, 7.605044], [7.596119, 9.498663, 9.501935], [9.497302, 7.59748, 9.501935], [9.497302, 9.498663, 7.600752]]}}, {"cell": "clean Σ5(210) tilt boundary", "k_mesh": [4, 4, 2], "energy_eV": -564531.9694971903, "stress_GPa": [[2.7026, -0.0021, 0.0071], [-0.0021, 3.1722, 0.1587], [0.0071, 0.1587, -0.5658]], "total_site_moment_bohr_magnetons": 0.0, "start_made_by": "relaxation in the learned potential PET-OMat", "start_angstrom": {"symbols": ["Rh", "Rh", "Rh", "Rh", "Rh", "Rh", "Rh", "Rh", "Rh", "Rh", "Rh", "Rh", "Rh", "Rh", "Rh", "Rh", "Rh", "Rh", "Rh", "Rh", "Rh", "Rh", "Rh", "Rh", "Rh", "Rh", "Rh", "Rh", "Rh", "Rh", "Rh", "Rh", "Rh", "Rh", "Rh", "Rh", "Rh", "Rh", "Rh", "Rh", "Rh", "Rh", "Rh", "Rh", "Rh", "Rh", "Rh", "Rh", "Rh", "Rh", "Rh", "Rh", "Rh", "Rh", "Rh", "Rh", "Rh", "Rh", "Rh", "Rh", "Rh", "Rh", "Rh", "Rh", "Rh", "Rh", "Rh", "Rh", "Rh", "Rh", "Rh", "Rh", "Rh", "Rh", "Rh", "Rh", "Rh", "Rh", "Rh", "Rh", "Rh", "Rh", "Rh", "Rh", "Rh", "Rh", "Rh", "Rh"], "cell": [[7.5994, 0.0, 0.0], [0.0, 8.496387, -0.0], [1.89985, 0.849639, 19.427952]], "positions": [[7.596911, 0.836506, 15.005157], [1.896369, 2.531126, 16.192965], [7.596736, 4.255372, 16.850908], [7.596202, 1.684321, 17.705224], [1.896916, 3.423591, 18.623136], [9.496201, 0.852896, 19.439225], [1.896686, 1.680757, 0.827361], [3.796801, 3.420027, 1.745274], [3.796267, 0.848975, 2.59959], [1.897233, 2.573221, 3.257532], [1.896242, 8.516035, 4.44534], [1.897138, 2.530826, 13.818688], [3.796963, 4.25387, 13.189652], [7.596602, 1.695828, 12.287103], [1.897002, 3.428411, 11.379844], [1.896753, 0.853775, 10.612865], [7.596351, 2.552174, 9.725249], [1.896849, 4.250572, 8.837632], [1.896601, 1.675936, 8.070653], [3.7964, 3.408519, 7.163394], [7.59604, 0.850477, 6.260846], [1.896464, 2.573521, 5.631809], [1.897361, 5.0847, 15.005157], [3.796219, 6.77932, 16.192965], [1.897186, 8.503566, 16.850908], [1.896652, 5.932514, 17.705224], [3.796766, 7.671784, 18.623136], [3.796651, 5.10109, 19.439225], [3.796536, 5.928951, 0.827361], [5.696651, 7.668221, 1.745274], [5.696117, 5.097169, 2.59959], [3.797083, 6.821415, 3.257532], [3.796092, 4.267841, 4.44534], [3.796988, 6.77902, 13.818688], [5.696813, 8.502064, 13.189652], [1.897052, 5.944022, 12.287103], [3.796852, 7.676605, 11.379844], [3.796603, 5.101969, 10.612865], [1.896801, 6.800368, 9.725249], [3.796699, 8.498766, 8.837632], [3.796451, 5.92413, 8.070653], [5.69625, 7.656713, 7.163394], [1.89649, 5.098671, 6.260846], [3.796314, 6.821715, 5.631809], [3.797211, 0.836506, 15.005157], [5.696069, 2.531126, 16.192965], [3.797036, 4.255372, 16.850908], [3.796502, 1.684321, 17.705224], [5.696616, 3.423591, 18.623136], [5.696501, 0.852896, 19.439225], [5.696386, 1.680757, 0.827361], [7.596501, 3.420027, 1.745274], [7.595967, 0.848975, 2.59959], [5.696933, 2.573221, 3.257532], [5.695942, 8.516035, 4.44534], [5.696838, 2.530826, 13.818688], [7.596663, 4.25387, 13.189652], [3.796902, 1.695828, 12.287103], [5.696702, 3.428411, 11.379844], [5.696453, 0.853775, 10.612865], [3.796651, 2.552174, 9.725249], [5.696549, 4.250572, 8.837632], [5.696301, 1.675936, 8.070653], [7.5961, 3.408519, 7.163394], [3.79634, 0.850477, 6.260846], [5.696164, 2.573521, 5.631809], [5.697061, 5.0847, 15.005157], [7.595919, 6.77932, 16.192965], [5.696886, 8.503566, 16.850908], [5.696352, 5.932514, 17.705224], [7.596466, 7.671784, 18.623136], [7.596351, 5.10109, 19.439225], [7.596236, 5.928951, 0.827361], [1.896951, 7.668221, 1.745274], [1.896417, 5.097169, 2.59959], [7.596783, 6.821415, 3.257532], [7.595792, 4.267841, 4.44534], [7.596688, 6.77902, 13.818688], [1.897113, 8.502064, 13.189652], [5.696752, 5.944022, 12.287103], [7.596552, 7.676605, 11.379844], [7.596303, 5.101969, 10.612865], [5.696501, 6.800368, 9.725249], [7.596399, 8.498766, 8.837632], [7.596151, 5.92413, 8.070653], [1.89655, 7.656713, 7.163394], [5.69619, 5.098671, 6.260846], [7.596014, 6.821715, 5.631809]]}, "relaxed_by_dft_angstrom": {"symbols": ["Rh", "Rh", "Rh", "Rh", "Rh", "Rh", "Rh", "Rh", "Rh", "Rh", "Rh", "Rh", "Rh", "Rh", "Rh", "Rh", "Rh", "Rh", "Rh", "Rh", "Rh", "Rh", "Rh", "Rh", "Rh", "Rh", "Rh", "Rh", "Rh", "Rh", "Rh", "Rh", "Rh", "Rh", "Rh", "Rh", "Rh", "Rh", "Rh", "Rh", "Rh", "Rh", "Rh", "Rh", "Rh", "Rh", "Rh", "Rh", "Rh", "Rh", "Rh", "Rh", "Rh", "Rh", "Rh", "Rh", "Rh", "Rh", "Rh", "Rh", "Rh", "Rh", "Rh", "Rh", "Rh", "Rh", "Rh", "Rh", "Rh", "Rh", "Rh", "Rh", "Rh", "Rh", "Rh", "Rh", "Rh", "Rh", "Rh", "Rh", "Rh", "Rh", "Rh", "Rh", "Rh", "Rh", "Rh", "Rh"], "cell": [[7.5994, 0.0, 0.0], [0.0, 8.496387, 0.0], [1.89985, 0.849639, 19.427952]], "positions": [[7.595962, 0.841296, 15.005958], [1.896758, 2.525566, 16.189626], [7.596158, 4.248913, 16.848943], [7.596286, 1.689015, 17.716174], [1.896842, 3.413995, 18.619415], [9.496201, 0.852897, 19.439225], [1.896761, 1.690352, 0.831082], [3.796716, 3.415333, 1.734323], [3.796845, 0.855435, 2.601555], [1.896845, 2.578782, 3.260871], [1.89719, 8.511245, 4.444539], [1.896626, 2.529513, 13.820144], [3.796508, 4.249525, 13.188499], [7.596105, 1.703137, 12.272318], [1.896562, 3.425291, 11.381947], [1.896592, 0.853884, 10.609467], [7.596351, 2.552174, 9.725249], [1.89701, 4.250464, 8.84103], [1.89704, 1.679057, 8.068551], [3.796898, 3.40121, 7.178179], [7.596494, 0.854823, 6.261998], [1.896976, 2.574835, 5.630353], [1.896412, 5.08949, 15.005958], [3.796608, 6.773759, 16.189626], [1.896608, 8.497106, 16.848943], [1.896736, 5.937208, 17.716174], [3.796692, 7.662189, 18.619415], [3.796651, 5.10109, 19.439225], [3.796611, 5.938546, 0.831082], [5.696566, 7.663527, 1.734323], [5.696695, 5.103628, 2.601555], [3.796695, 6.826975, 3.260871], [3.79704, 4.263051, 4.444539], [3.796476, 6.777706, 13.820144], [5.696358, 8.497718, 13.188499], [1.896555, 5.951331, 12.272318], [3.796412, 7.673484, 11.381947], [3.796442, 5.102077, 10.609467], [1.896801, 6.800367, 9.725249], [3.79686, 8.498657, 8.84103], [3.79689, 5.92725, 8.068551], [5.696748, 7.649404, 7.178179], [1.896944, 5.103017, 6.261998], [3.796826, 6.823028, 5.630353], [3.796262, 0.841296, 15.005958], [5.696458, 2.525566, 16.189626], [3.796458, 4.248913, 16.848943], [3.796586, 1.689015, 17.716174], [5.696542, 3.413995, 18.619415], [5.696501, 0.852897, 19.439225], [5.696461, 1.690352, 0.831082], [7.596416, 3.415333, 1.734323], [7.596545, 0.855435, 2.601555], [5.696545, 2.578782, 3.260871], [5.69689, 8.511245, 4.444539], [5.696326, 2.529513, 13.820144], [7.596208, 4.249525, 13.188499], [3.796405, 1.703137, 12.272318], [5.696262, 3.425291, 11.381947], [5.696292, 0.853884, 10.609467], [3.796651, 2.552174, 9.725249], [5.69671, 4.250464, 8.84103], [5.69674, 1.679057, 8.068551], [7.596598, 3.40121, 7.178179], [3.796794, 0.854823, 6.261998], [5.696676, 2.574835, 5.630353], [5.696112, 5.08949, 15.005958], [7.596308, 6.773759, 16.189626], [5.696308, 8.497106, 16.848943], [5.696436, 5.937208, 17.716174], [7.596392, 7.662189, 18.619415], [7.596351, 5.10109, 19.439225], [7.596311, 5.938546, 0.831082], [1.896866, 7.663527, 1.734323], [1.896995, 5.103628, 2.601555], [7.596395, 6.826975, 3.260871], [7.59674, 4.263051, 4.444539], [7.596176, 6.777706, 13.820144], [1.896658, 8.497718, 13.188499], [5.696255, 5.951331, 12.272318], [7.596112, 7.673484, 11.381947], [7.596142, 5.102077, 10.609467], [5.696501, 6.800367, 9.725249], [7.59656, 8.498657, 8.84103], [7.59659, 5.92725, 8.068551], [1.897048, 7.649404, 7.178179], [5.696644, 5.103017, 6.261998], [7.596526, 6.823028, 5.630353]]}}, {"cell": "Σ5(210) tilt boundary with one Zr", "site": "in place of one Rh, 0.4 Å from site 3, 11 neighbours at 2.67–3.04 Å and the next at 3.29", "energy_from_the_grain_eV": -0.679, "k_mesh": [4, 4, 2], "energy_eV": -562314.799126206, "stress_GPa": [[1.4149, -0.0042, 0.0022], [-0.0042, 1.7021, -0.1523], [0.0022, -0.1523, -1.1405]], "total_site_moment_bohr_magnetons": 0.0, "start_made_by": "relaxation in the learned potential PET-OMat", "start_angstrom": {"symbols": ["Rh", "Rh", "Rh", "Rh", "Rh", "Rh", "Rh", "Rh", "Rh", "Rh", "Rh", "Rh", "Rh", "Rh", "Rh", "Rh", "Rh", "Rh", "Rh", "Rh", "Rh", "Rh", "Rh", "Rh", "Rh", "Rh", "Rh", "Rh", "Rh", "Rh", "Rh", "Rh", "Rh", "Rh", "Rh", "Rh", "Rh", "Rh", "Rh", "Rh", "Rh", "Rh", "Rh", "Rh", "Rh", "Rh", "Rh", "Rh", "Rh", "Rh", "Rh", "Rh", "Rh", "Rh", "Rh", "Rh", "Zr", "Rh", "Rh", "Rh", "Rh", "Rh", "Rh", "Rh", "Rh", "Rh", "Rh", "Rh", "Rh", "Rh", "Rh", "Rh", "Rh", "Rh", "Rh", "Rh", "Rh", "Rh", "Rh", "Rh", "Rh", "Rh", "Rh", "Rh", "Rh", "Rh", "Rh", "Rh"], "cell": [[7.5994, 0.0, 0.0], [0.0, 8.496387, 0.0], [1.89985, 0.849639, 19.427952]], "positions": [[7.595183, 0.956359, 15.012786], [1.889222, 2.641971, 16.177699], [7.596368, 4.340417, 16.813545], [7.597337, 1.784855, 17.72729], [1.889159, 3.504219, 18.630324], [9.496314, 0.945639, 19.445337], [1.897805, 1.780072, 0.837379], [3.798326, 3.499057, 1.742995], [3.797082, 0.935981, 2.610166], [1.897695, 2.670777, 3.259147], [1.897019, 8.522018, 4.433582], [2.001186, 2.387566, 13.812045], [3.79501, 4.194335, 13.171455], [7.595833, 1.62643, 12.275463], [1.888603, 3.346016, 11.391401], [1.881126, 0.76629, 10.594921], [7.595418, 2.482168, 9.733698], [1.894031, 4.17966, 8.846465], [1.897215, 1.611861, 8.069245], [3.796484, 3.341751, 7.168678], [7.595765, 0.797907, 6.267833], [1.894004, 2.502524, 5.624031], [2.008257, 5.158707, 15.050908], [3.797406, 6.899292, 16.214972], [1.8906, 8.589683, 16.867401], [1.890676, 6.028564, 17.73505], [3.797664, 7.756298, 18.644393], [3.79753, 5.19184, 19.452587], [3.796424, 6.027451, 0.84676], [5.698191, 7.746634, 1.739636], [5.6984, 5.183634, 2.614779], [3.798582, 6.922506, 3.26158], [3.796283, 4.271907, 4.429918], [3.796083, 6.711396, 13.806313], [5.686589, 8.423076, 13.167788], [1.876518, 5.874268, 12.278813], [3.795149, 7.610414, 11.364928], [3.796047, 5.025094, 10.612655], [1.892925, 6.718115, 9.719551], [3.796282, 8.423632, 8.830493], [3.796141, 5.855247, 8.073597], [5.693551, 7.585802, 7.170747], [1.899319, 5.044502, 6.260767], [3.795721, 6.746656, 5.623757], [3.795068, 0.773286, 15.030854], [5.704771, 2.641235, 16.177652], [3.797156, 4.329173, 16.905226], [3.797264, 1.775955, 17.718554], [5.706018, 3.504241, 18.630161], [5.698253, 0.945907, 19.445453], [5.697284, 1.778653, 0.84307], [7.597027, 3.499358, 1.743327], [7.598408, 0.935998, 2.609789], [5.697413, 2.671228, 3.260843], [5.696432, 8.520826, 4.430811], [5.590998, 2.388034, 13.811959], [7.595784, 4.135091, 13.556402], [3.796171, 1.624041, 12.189024], [5.702194, 3.345526, 11.390951], [5.710333, 0.766193, 10.594576], [3.795551, 2.475912, 9.692368], [5.698317, 4.179843, 8.846029], [5.69495, 1.6118, 8.069379], [7.596214, 3.339336, 7.180594], [3.796061, 0.797998, 6.258596], [5.698048, 2.501847, 5.624578], [5.583295, 5.158217, 15.049511], [7.597044, 6.877111, 16.183831], [5.703336, 8.589447, 16.8684], [5.704238, 6.028451, 17.735352], [7.596968, 7.753179, 18.630563], [7.597315, 5.196054, 19.453718], [7.598175, 6.026451, 0.846024], [1.897452, 7.75072, 1.747875], [1.897391, 5.183832, 2.614346], [7.596169, 6.924618, 3.264221], [7.596736, 4.268123, 4.436002], [7.595527, 6.787161, 13.828388], [1.905515, 8.423149, 13.168287], [5.715684, 5.873819, 12.27906], [7.594928, 7.563496, 11.369607], [7.595315, 5.013418, 10.629694], [5.698636, 6.718056, 9.719717], [7.595697, 8.421221, 8.828529], [7.595689, 5.860867, 8.052731], [1.899443, 7.585639, 7.171407], [5.692747, 5.044544, 6.260187], [7.595875, 6.745812, 5.626483]]}, "relaxed_by_dft_angstrom": {"symbols": ["Rh", "Rh", "Rh", "Rh", "Rh", "Rh", "Rh", "Rh", "Rh", "Rh", "Rh", "Rh", "Rh", "Rh", "Rh", "Rh", "Rh", "Rh", "Rh", "Rh", "Rh", "Rh", "Rh", "Rh", "Rh", "Rh", "Rh", "Rh", "Rh", "Rh", "Rh", "Rh", "Rh", "Rh", "Rh", "Rh", "Rh", "Rh", "Rh", "Rh", "Rh", "Rh", "Rh", "Rh", "Rh", "Rh", "Rh", "Rh", "Rh", "Rh", "Rh", "Rh", "Rh", "Rh", "Rh", "Rh", "Zr", "Rh", "Rh", "Rh", "Rh", "Rh", "Rh", "Rh", "Rh", "Rh", "Rh", "Rh", "Rh", "Rh", "Rh", "Rh", "Rh", "Rh", "Rh", "Rh", "Rh", "Rh", "Rh", "Rh", "Rh", "Rh", "Rh", "Rh", "Rh", "Rh", "Rh", "Rh"], "cell": [[7.5994, 0.0, 0.0], [0.0, 8.496387, 0.0], [1.89985, 0.849639, 19.427952]], "positions": [[7.596514, 0.946688, 15.00621], [1.890504, 2.644699, 16.177374], [7.596534, 4.348133, 16.830874], [7.596475, 1.793949, 17.725449], [1.892234, 3.513283, 18.628892], [9.49514, 0.949844, 19.445179], [1.89718, 1.783275, 0.836448], [3.796606, 3.506801, 1.744436], [3.797011, 0.942064, 2.610456], [1.89643, 2.678176, 3.259273], [1.897949, 8.525099, 4.432454], [1.998968, 2.376753, 13.81091], [3.796075, 4.190331, 13.17266], [7.595762, 1.619346, 12.276289], [1.888811, 3.339935, 11.391806], [1.880197, 0.760683, 10.597924], [7.595941, 2.478752, 9.736814], [1.894695, 4.171232, 8.849768], [1.896212, 1.603538, 8.069748], [3.796462, 3.339586, 7.166065], [7.595731, 0.790611, 6.265625], [1.894496, 2.494681, 5.622094], [2.002355, 5.161197, 15.051606], [3.797366, 6.914219, 16.210603], [1.880919, 8.59427, 16.867647], [1.896108, 6.035682, 17.730934], [3.797514, 7.764298, 18.641533], [3.797821, 5.196049, 19.450396], [3.795445, 6.033523, 0.846935], [5.697782, 7.755963, 1.744254], [5.697966, 5.189765, 2.615409], [3.796961, 6.929656, 3.260987], [3.796578, 4.275245, 4.426319], [3.795753, 6.708415, 13.808852], [5.679348, 8.41733, 13.168932], [1.879374, 5.8673, 12.289589], [3.796069, 7.609262, 11.363491], [3.795841, 5.020631, 10.617653], [1.892694, 6.7115, 9.719792], [3.79634, 8.41405, 8.827465], [3.796289, 5.845115, 8.081754], [5.693839, 7.581495, 7.168149], [1.899235, 5.037788, 6.260011], [3.79604, 6.736689, 5.621822], [3.796175, 0.794164, 15.054411], [5.703423, 2.644526, 16.177244], [3.797274, 4.335558, 16.888808], [3.797078, 1.778859, 17.711608], [5.702009, 3.512955, 18.628791], [5.698479, 0.950184, 19.445771], [5.696988, 1.786954, 0.839341], [7.597361, 3.507913, 1.742548], [7.597293, 0.944103, 2.609366], [5.697952, 2.681842, 3.259403], [5.695953, 8.526066, 4.427362], [5.59324, 2.376974, 13.811062], [7.595993, 4.141985, 13.550542], [3.796038, 1.617115, 12.196908], [5.703019, 3.340068, 11.391427], [5.711819, 0.760658, 10.597931], [3.796141, 2.467293, 9.68801], [5.697999, 4.171501, 8.84903], [5.696541, 1.603431, 8.07042], [7.596024, 3.3352, 7.180137], [3.7968, 0.791063, 6.253787], [5.698295, 2.493482, 5.622119], [5.589775, 5.160332, 15.049931], [7.597125, 6.881236, 16.186915], [5.713354, 8.593804, 16.8675], [5.697929, 6.035516, 17.730208], [7.596407, 7.760308, 18.631874], [7.595927, 5.203282, 19.452516], [7.598272, 6.031736, 0.844618], [1.896513, 7.759101, 1.747637], [1.896532, 5.189879, 2.61772], [7.597081, 6.934589, 3.263142], [7.597166, 4.272456, 4.431747], [7.595152, 6.795704, 13.830062], [1.912489, 8.417131, 13.169285], [5.712348, 5.86744, 12.288933], [7.595724, 7.549803, 11.369131], [7.595889, 5.003681, 10.632753], [5.699472, 6.711394, 9.719774], [7.596028, 8.412571, 8.827991], [7.595914, 5.852546, 8.048413], [1.898853, 7.581434, 7.168901], [5.693639, 5.037899, 6.259061], [7.596366, 6.736823, 5.621983]]}}, {"cell": "Σ5(210) tilt boundary with one Zr", "site": "in place of one Rh, 0.0 Å from site 2, 12 neighbours at 2.80–2.86 Å and the next at 3.80", "energy_from_the_grain_eV": -0.645, "k_mesh": [4, 4, 2], "energy_eV": -562314.7453727877, "stress_GPa": [[1.5971, -0.0032, 0.0078], [-0.0032, 2.0623, 0.0899], [0.0078, 0.0899, -2.075]], "total_site_moment_bohr_magnetons": 0.0, "start_made_by": "relaxation in the learned potential PET-OMat", "start_angstrom": {"symbols": ["Rh", "Rh", "Rh", "Rh", "Rh", "Rh", "Rh", "Rh", "Rh", "Rh", "Rh", "Rh", "Rh", "Rh", "Rh", "Rh", "Rh", "Rh", "Rh", "Rh", "Rh", "Rh", "Zr", "Rh", "Rh", "Rh", "Rh", "Rh", "Rh", "Rh", "Rh", "Rh", "Rh", "Rh", "Rh", "Rh", "Rh", "Rh", "Rh", "Rh", "Rh", "Rh", "Rh", "Rh", "Rh", "Rh", "Rh", "Rh", "Rh", "Rh", "Rh", "Rh", "Rh", "Rh", "Rh", "Rh", "Rh", "Rh", "Rh", "Rh", "Rh", "Rh", "Rh", "Rh", "Rh", "Rh", "Rh", "Rh", "Rh", "Rh", "Rh", "Rh", "Rh", "Rh", "Rh", "Rh", "Rh", "Rh", "Rh", "Rh", "Rh", "Rh", "Rh", "Rh", "Rh", "Rh", "Rh", "Rh"], "cell": [[7.5994, 0.0, 0.0], [0.0, 8.496387, 0.0], [1.89985, 0.849639, 19.427952]], "positions": [[7.595932, 0.846782, 15.013244], [1.897473, 2.503572, 16.205733], [7.591523, 4.238135, 16.901012], [7.598653, 1.681495, 17.729608], [1.897923, 3.417521, 18.623403], [9.497715, 0.84737, 19.452059], [1.895656, 1.689182, 0.845328], [3.797886, 3.419701, 1.762361], [3.797591, 0.859221, 2.625676], [1.89394, 2.576773, 3.271386], [1.897446, 8.51472, 4.460808], [1.895818, 2.508016, 13.809706], [3.8014, 4.243536, 13.147485], [7.594144, 1.700179, 12.27016], [1.895717, 3.434546, 11.389977], [1.895638, 0.855129, 10.609013], [7.596078, 2.558122, 9.721782], [1.896073, 4.259027, 8.84089], [1.896105, 1.690387, 8.073038], [3.794582, 3.408653, 7.176376], [7.592743, 0.864362, 6.261669], [1.895694, 2.581197, 5.6365], [1.895319, 5.088467, 15.014356], [3.839327, 6.785128, 16.205905], [1.897279, 8.451542, 16.865115], [1.897764, 5.951851, 17.735181], [3.796548, 7.65795, 18.642857], [3.79611, 5.104216, 19.469958], [3.797811, 5.935974, 0.849321], [5.696944, 7.66639, 1.754826], [5.696622, 5.105318, 2.626334], [3.798503, 6.82793, 3.271424], [3.795143, 4.265173, 4.459316], [3.837439, 6.79099, 13.812307], [5.695556, 8.538257, 13.15802], [1.896002, 5.970655, 12.264454], [3.793084, 7.676001, 11.369986], [3.792391, 5.110033, 10.591491], [1.895747, 6.819436, 9.691079], [3.797639, 8.507838, 8.832943], [3.797213, 5.934318, 8.060498], [5.696237, 7.656554, 7.175781], [1.895649, 5.111025, 6.263178], [3.795299, 6.832268, 5.633284], [3.794709, 0.845475, 15.013969], [5.697308, 2.536481, 16.199977], [3.80277, 4.238646, 16.901302], [3.796767, 1.681671, 17.73001], [5.69769, 3.391709, 18.671374], [5.697589, 0.850617, 19.472323], [5.699894, 1.689118, 0.844623], [7.597824, 3.416422, 1.747051], [7.598283, 0.859145, 2.60581], [5.702014, 2.57622, 3.270216], [5.696175, 8.515189, 4.453152], [5.695366, 2.548413, 13.821432], [7.589486, 4.243747, 13.149115], [3.797522, 1.700029, 12.269745], [5.695121, 3.409197, 11.338831], [5.695502, 0.854838, 10.591731], [3.794567, 2.558063, 9.721845], [5.695672, 4.259631, 8.827275], [5.695466, 1.686088, 8.060982], [7.597688, 3.408629, 7.176773], [3.798925, 0.864113, 6.26157], [5.695925, 2.586081, 5.633368], [5.693923, 5.096909, 15.011072], [7.555146, 6.785087, 16.20526], [5.697048, 8.531545, 16.896614], [5.697912, 5.924822, 17.753246], [7.598933, 7.657448, 18.642446], [7.599414, 5.104306, 19.47019], [7.597338, 5.949356, 0.872443], [1.899182, 7.66591, 1.755736], [1.899532, 5.105762, 2.625985], [7.596939, 6.828828, 3.273229], [7.598129, 4.263677, 4.456355], [7.55319, 6.791344, 13.811894], [1.895901, 8.454289, 13.188135], [5.695807, 5.94473, 12.245636], [7.597329, 7.675711, 11.369815], [7.598167, 5.109824, 10.591933], [5.695282, 6.803892, 9.719099], [7.593853, 8.507721, 8.832987], [7.593955, 5.9335, 8.061487], [1.89636, 7.661107, 7.174908], [5.696457, 5.112322, 6.258621], [7.59599, 6.834901, 5.632595]]}, "relaxed_by_dft_angstrom": {"symbols": ["Rh", "Rh", "Rh", "Rh", "Rh", "Rh", "Rh", "Rh", "Rh", "Rh", "Rh", "Rh", "Rh", "Rh", "Rh", "Rh", "Rh", "Rh", "Rh", "Rh", "Rh", "Rh", "Zr", "Rh", "Rh", "Rh", "Rh", "Rh", "Rh", "Rh", "Rh", "Rh", "Rh", "Rh", "Rh", "Rh", "Rh", "Rh", "Rh", "Rh", "Rh", "Rh", "Rh", "Rh", "Rh", "Rh", "Rh", "Rh", "Rh", "Rh", "Rh", "Rh", "Rh", "Rh", "Rh", "Rh", "Rh", "Rh", "Rh", "Rh", "Rh", "Rh", "Rh", "Rh", "Rh", "Rh", "Rh", "Rh", "Rh", "Rh", "Rh", "Rh", "Rh", "Rh", "Rh", "Rh", "Rh", "Rh", "Rh", "Rh", "Rh", "Rh", "Rh", "Rh", "Rh", "Rh", "Rh", "Rh"], "cell": [[7.5994, 0.0, 0.0], [0.0, 8.496387, 0.0], [1.89985, 0.849639, 19.427952]], "positions": [[7.598589, 0.837591, 15.012264], [1.897101, 2.504012, 16.204141], [7.588274, 4.235675, 16.903878], [7.598976, 1.681968, 17.726798], [1.897152, 3.423885, 18.622087], [9.497022, 0.847336, 19.456067], [1.890953, 1.686991, 0.844434], [3.797462, 3.421096, 1.760275], [3.796776, 0.860328, 2.627157], [1.894209, 2.577673, 3.271359], [1.898523, 8.518034, 4.461113], [1.896313, 2.501539, 13.811537], [3.805407, 4.24002, 13.147788], [7.593608, 1.699925, 12.272129], [1.896369, 3.438408, 11.391846], [1.895849, 0.853297, 10.606376], [7.601231, 2.556569, 9.722813], [1.897011, 4.258016, 8.838986], [1.896719, 1.689583, 8.070856], [3.793515, 3.409833, 7.176187], [7.591386, 0.865949, 6.259019], [1.896572, 2.581357, 5.636226], [1.896784, 5.091286, 15.011372], [3.842838, 6.79135, 16.212026], [1.897097, 8.447684, 16.864069], [1.896963, 5.946925, 17.719387], [3.793772, 7.661749, 18.645782], [3.794209, 5.103546, 19.470352], [3.797649, 5.935179, 0.846703], [5.696451, 7.666794, 1.755729], [5.695783, 5.105189, 2.629367], [3.797832, 6.828423, 3.271854], [3.794569, 4.264721, 4.458345], [3.843054, 6.799232, 13.810237], [5.695975, 8.540267, 13.157483], [1.896359, 5.963867, 12.2834], [3.791889, 7.677247, 11.367108], [3.791414, 5.110105, 10.59293], [1.896511, 6.815562, 9.690937], [3.798098, 8.506892, 8.83075], [3.798188, 5.934153, 8.059271], [5.696271, 7.657942, 7.174088], [1.895835, 5.110868, 6.258728], [3.795408, 6.833009, 5.633241], [3.793676, 0.838078, 15.011846], [5.696989, 2.535882, 16.199487], [3.805453, 4.235756, 16.90432], [3.794872, 1.682095, 17.726932], [5.697029, 3.395366, 18.673078], [5.69665, 0.851175, 19.47037], [5.703005, 1.686981, 0.843371], [7.596694, 3.415079, 1.748452], [7.597351, 0.858082, 2.610199], [5.700618, 2.574306, 3.270877], [5.695162, 8.51648, 4.45446], [5.695491, 2.545685, 13.824125], [7.586412, 4.240001, 13.147285], [3.79808, 1.699667, 12.272279], [5.695759, 3.410077, 11.337384], [5.69591, 0.856643, 10.591641], [3.79065, 2.556509, 9.72348], [5.695585, 4.259657, 8.82824], [5.695807, 1.685687, 8.061803], [7.598925, 3.410365, 7.176755], [3.801294, 0.864068, 6.259758], [5.695966, 2.589735, 5.634168], [5.696373, 5.110251, 15.009873], [7.551438, 6.791953, 16.211617], [5.696983, 8.533963, 16.895341], [5.697033, 5.920447, 17.753281], [7.60024, 7.662157, 18.646126], [7.599854, 5.103619, 19.470601], [7.596306, 5.944858, 0.872275], [1.898036, 7.666248, 1.756193], [1.898781, 5.106123, 2.625976], [7.596765, 6.826423, 3.275455], [7.598757, 4.264246, 4.455576], [7.54883, 6.798913, 13.809834], [1.896107, 8.448217, 13.183533], [5.695613, 5.937898, 12.249245], [7.599769, 7.677051, 11.367147], [7.600354, 5.110071, 10.592857], [5.695681, 6.802632, 9.722291], [7.594137, 8.506649, 8.830852], [7.593985, 5.932206, 8.061748], [1.89604, 7.663698, 7.170449], [5.696709, 5.112973, 6.256179], [7.596269, 6.838408, 5.633735]]}}, {"cell": "Σ5(210) tilt boundary with one Zr", "site": "in place of one Rh, 0.4 Å from site 3, 12 neighbours at 2.68–3.26 Å and the next at 3.52", "energy_from_the_grain_eV": -0.641, "k_mesh": [4, 4, 2], "energy_eV": -562314.7614039573, "stress_GPa": [[1.4343, -0.0023, 0.0023], [-0.0023, 1.6507, 0.4146], [0.0023, 0.4146, -1.1058]], "total_site_moment_bohr_magnetons": 0.0, "start_made_by": "relaxation in the learned potential PET-OMat", "start_angstrom": {"symbols": ["Rh", "Rh", "Rh", "Rh", "Rh", "Rh", "Rh", "Rh", "Rh", "Rh", "Rh", "Rh", "Rh", "Rh", "Rh", "Rh", "Rh", "Rh", "Rh", "Rh", "Rh", "Rh", "Rh", "Rh", "Rh", "Rh", "Rh", "Rh", "Rh", "Rh", "Rh", "Rh", "Rh", "Rh", "Rh", "Rh", "Rh", "Rh", "Rh", "Rh", "Rh", "Rh", "Rh", "Rh", "Rh", "Rh", "Rh", "Rh", "Rh", "Rh", "Rh", "Rh", "Zr", "Rh", "Rh", "Rh", "Rh", "Rh", "Rh", "Rh", "Rh", "Rh", "Rh", "Rh", "Rh", "Rh", "Rh", "Rh", "Rh", "Rh", "Rh", "Rh", "Rh", "Rh", "Rh", "Rh", "Rh", "Rh", "Rh", "Rh", "Rh", "Rh", "Rh", "Rh", "Rh", "Rh", "Rh", "Rh"], "cell": [[7.5994, 0.0, 0.0], [0.0, 8.496387, 0.0], [1.89985, 0.849639, 19.427952]], "positions": [[7.592542, 0.859016, 14.989121], [1.896671, 2.630871, 16.186136], [7.592606, 4.33597, 16.847734], [7.600413, 1.781407, 17.722891], [1.897048, 3.50815, 18.631735], [9.496668, 0.95791, 19.456961], [1.887567, 1.790588, 0.839333], [3.79756, 3.521937, 1.65302], [3.796169, 0.935489, 2.584133], [1.999899, 2.749831, 3.252326], [2.007879, 8.45128, 4.493958], [1.896658, 2.45148, 13.820029], [3.795198, 4.187598, 13.19922], [7.596655, 1.636014, 12.276682], [1.897199, 3.350082, 11.39237], [1.896203, 0.777453, 10.61764], [7.595984, 2.47714, 9.733151], [1.895583, 4.168833, 8.851265], [1.888748, 1.600952, 8.078773], [3.796602, 3.331274, 7.178229], [7.595473, 0.779658, 6.225055], [1.889317, 2.471264, 5.616214], [1.894419, 5.100956, 14.993895], [3.799511, 6.885164, 16.177921], [1.896947, 8.584764, 16.816334], [1.896823, 6.034783, 17.69761], [3.791221, 7.770499, 18.618567], [3.783998, 5.209709, 19.417214], [3.796695, 6.02442, 0.807873], [5.725024, 7.772444, 1.750326], [5.684679, 5.204328, 2.571051], [3.796726, 6.918833, 3.242137], [3.796908, 4.345848, 4.462654], [3.798019, 6.698024, 13.818712], [5.695436, 8.437847, 13.195309], [1.897343, 5.882782, 12.279946], [3.795645, 7.599709, 11.395129], [3.795555, 5.02351, 10.621055], [1.897593, 6.725109, 9.736416], [3.796597, 8.419703, 8.85876], [3.796339, 5.846532, 8.09232], [5.702639, 7.573944, 7.193632], [1.888531, 5.026321, 6.281087], [3.796946, 6.709582, 5.652942], [3.798622, 0.858922, 14.988861], [5.696656, 2.614765, 16.17587], [3.800264, 4.335704, 16.847706], [3.79328, 1.78189, 17.723065], [5.696919, 3.520593, 18.587449], [5.696981, 0.953359, 19.441221], [5.705639, 1.790841, 0.838363], [7.596666, 3.512131, 1.740037], [7.597584, 0.994984, 3.003801], [5.594166, 2.747362, 3.25224], [5.584173, 8.453383, 4.492056], [5.696616, 2.454289, 13.812784], [7.597569, 4.187726, 13.19382], [3.796222, 1.637184, 12.275768], [5.694503, 3.351061, 11.38872], [5.696232, 0.777852, 10.616511], [3.795922, 2.476839, 9.727551], [5.697448, 4.169127, 8.850359], [5.70424, 1.600909, 8.078507], [7.596858, 3.320936, 7.18507], [3.796725, 0.792259, 6.319921], [5.703367, 2.473001, 5.616806], [5.696994, 5.097878, 14.986729], [7.593471, 6.886007, 16.17659], [5.696436, 8.587251, 16.860619], [5.697122, 6.033924, 17.702189], [7.602587, 7.770256, 18.619022], [7.610375, 5.20983, 19.417055], [7.596666, 6.068388, 0.817315], [1.868814, 7.77221, 1.750318], [1.909948, 5.205123, 2.570622], [7.595959, 6.826459, 3.27164], [7.595749, 4.168578, 4.454473], [7.594708, 6.697494, 13.815417], [1.897611, 8.436596, 13.196465], [5.695722, 5.882152, 12.277805], [7.595856, 7.598519, 11.394913], [7.596335, 5.025969, 10.613998], [5.694678, 6.725015, 9.736668], [7.596316, 8.416094, 8.85986], [7.596271, 5.847891, 8.080183], [1.891601, 7.574074, 7.193311], [5.704818, 5.026918, 6.281209], [7.596476, 6.736673, 5.627221]]}, "relaxed_by_dft_angstrom": {"symbols": ["Rh", "Rh", "Rh", "Rh", "Rh", "Rh", "Rh", "Rh", "Rh", "Rh", "Rh", "Rh", "Rh", "Rh", "Rh", "Rh", "Rh", "Rh", "Rh", "Rh", "Rh", "Rh", "Rh", "Rh", "Rh", "Rh", "Rh", "Rh", "Rh", "Rh", "Rh", "Rh", "Rh", "Rh", "Rh", "Rh", "Rh", "Rh", "Rh", "Rh", "Rh", "Rh", "Rh", "Rh", "Rh", "Rh", "Rh", "Rh", "Rh", "Rh", "Rh", "Rh", "Zr", "Rh", "Rh", "Rh", "Rh", "Rh", "Rh", "Rh", "Rh", "Rh", "Rh", "Rh", "Rh", "Rh", "Rh", "Rh", "Rh", "Rh", "Rh", "Rh", "Rh", "Rh", "Rh", "Rh", "Rh", "Rh", "Rh", "Rh", "Rh", "Rh", "Rh", "Rh", "Rh", "Rh", "Rh", "Rh"], "cell": [[7.5994, 0.0, 0.0], [0.0, 8.496387, 0.0], [1.89985, 0.849639, 19.427952]], "positions": [[7.592464, 0.864678, 14.986745], [1.896315, 2.634844, 16.185793], [7.59342, 4.339655, 16.847431], [7.603516, 1.783668, 17.725439], [1.89698, 3.513531, 18.636375], [9.496537, 0.966376, 19.459928], [1.891444, 1.795233, 0.83727], [3.796676, 3.526606, 1.659299], [3.796961, 0.937475, 2.579545], [1.996618, 2.753947, 3.252282], [1.999345, 8.454686, 4.489746], [1.895793, 2.446857, 13.818765], [3.794196, 4.182355, 13.198863], [7.595402, 1.630562, 12.279055], [1.896664, 3.345692, 11.391301], [1.896669, 0.773017, 10.621467], [7.596469, 2.471019, 9.727624], [1.896463, 4.165843, 8.851028], [1.893121, 1.59541, 8.080896], [3.796497, 3.333185, 7.167408], [7.596197, 0.77567, 6.237968], [1.890671, 2.472347, 5.616515], [1.89513, 5.099237, 14.992367], [3.799945, 6.893504, 16.175203], [1.896753, 8.587093, 16.807026], [1.896527, 6.041327, 17.698371], [3.789599, 7.777727, 18.620293], [3.782097, 5.21412, 19.418495], [3.796499, 6.023625, 0.807394], [5.719233, 7.777733, 1.760248], [5.678131, 5.205619, 2.572413], [3.796841, 6.916903, 3.246529], [3.796968, 4.33551, 4.480136], [3.800205, 6.690503, 13.819981], [5.694416, 8.432931, 13.19831], [1.89663, 5.879245, 12.284922], [3.795907, 7.596046, 11.396726], [3.795301, 5.019572, 10.623295], [1.89781, 6.723493, 9.734548], [3.796804, 8.417964, 8.85655], [3.79668, 5.842661, 8.092293], [5.697219, 7.570973, 7.187131], [1.880439, 5.024929, 6.280136], [3.796964, 6.701065, 5.649186], [3.799864, 0.866498, 14.98735], [5.696939, 2.61935, 16.178651], [3.799402, 4.339774, 16.846696], [3.789196, 1.784431, 17.725188], [5.696485, 3.530617, 18.584632], [5.696407, 0.955216, 19.442572], [5.701921, 1.795489, 0.836957], [7.596623, 3.523924, 1.73869], [7.596391, 0.986957, 2.97999], [5.597024, 2.753852, 3.252104], [5.594471, 8.455073, 4.489731], [5.696887, 2.450346, 13.813728], [7.598249, 4.182646, 13.193406], [3.796951, 1.633139, 12.280314], [5.696009, 3.346005, 11.387283], [5.696013, 0.773184, 10.618725], [3.796115, 2.476337, 9.726624], [5.696921, 4.166155, 8.850403], [5.700206, 1.595541, 8.079852], [7.596387, 3.316559, 7.181924], [3.796769, 0.788807, 6.30349], [5.702687, 2.472424, 5.616337], [5.697474, 5.089227, 14.980755], [7.593039, 6.89261, 16.174845], [5.696336, 8.594393, 16.86918], [5.696525, 6.038274, 17.700007], [7.60374, 7.777812, 18.620415], [7.61099, 5.214146, 19.418693], [7.596673, 6.081648, 0.817968], [1.873872, 7.778169, 1.761876], [1.915467, 5.205945, 2.572303], [7.595702, 6.820783, 3.271182], [7.597095, 4.184687, 4.451192], [7.591933, 6.692151, 13.817044], [1.898423, 8.430422, 13.203518], [5.695855, 5.87721, 12.27973], [7.596503, 7.592656, 11.395481], [7.59701, 5.021278, 10.61777], [5.695148, 6.723048, 9.73489], [7.5963, 8.412482, 8.855546], [7.596355, 5.842159, 8.081955], [1.896454, 7.571388, 7.18728], [5.713208, 5.024896, 6.279113], [7.596866, 6.735281, 5.629289]]}}, {"cell": "clean Σ9(221) tilt boundary", "k_mesh": [4, 4, 2], "energy_eV": -615856.3910071611, "stress_GPa": [[0.2942, -0.0, -0.0], [-0.0, -0.4854, -0.0], [-0.0, -0.0, -0.7075]], "total_site_moment_bohr_magnetons": 0.0, "start_made_by": "relaxation in the learned potential PET-OMat", "start_angstrom": {"symbols": ["Rh", "Rh", "Rh", "Rh", "Rh", "Rh", "Rh", "Rh", "Rh", "Rh", "Rh", "Rh", "Rh", "Rh", "Rh", "Rh", "Rh", "Rh", "Rh", "Rh", "Rh", "Rh", "Rh", "Rh", "Rh", "Rh", "Rh", "Rh", "Rh", "Rh", "Rh", "Rh", "Rh", "Rh", "Rh", "Rh", "Rh", "Rh", "Rh", "Rh", "Rh", "Rh", "Rh", "Rh", "Rh", "Rh", "Rh", "Rh", "Rh", "Rh", "Rh", "Rh", "Rh", "Rh", "Rh", "Rh", "Rh", "Rh", "Rh", "Rh", "Rh", "Rh", "Rh", "Rh", "Rh", "Rh", "Rh", "Rh", "Rh", "Rh", "Rh", "Rh", "Rh", "Rh", "Rh", "Rh", "Rh", "Rh", "Rh", "Rh", "Rh", "Rh", "Rh", "Rh", "Rh", "Rh", "Rh", "Rh", "Rh", "Rh", "Rh", "Rh", "Rh", "Rh", "Rh", "Rh"], "cell": [[8.060381, -0.0, -0.0], [-0.0, 8.060381, -0.0], [0.0, 0.0, 20.782022]], "positions": [[3.3586, 7.579174, 16.051456], [4.701997, 1.852554, 16.621307], [3.3586, 4.03587, 17.299337], [4.701997, 6.291034, 17.965432], [3.3586, 0.482644, 18.555604], [4.701997, 2.700612, 19.188815], [3.3586, 4.92499, 19.835748], [4.701997, 7.198304, 20.455529], [0.671807, 1.362302, 0.320441], [2.015203, 3.58027, 0.953652], [0.671807, 5.832261, 1.543824], [2.015203, 0.027043, 2.209919], [0.671807, 2.21036, 2.887949], [2.015203, 4.54412, 3.4578], [0.671807, 6.694467, 4.010562], [2.015203, 2.664277, 5.107683], [2.015203, 5.428828, 15.498694], [3.3586, 1.398637, 14.401573], [2.015203, 3.548984, 13.848811], [3.3586, 5.882744, 13.27896], [2.015203, 8.066061, 12.600929], [3.3586, 2.260843, 11.934835], [2.015203, 4.512834, 11.344663], [3.3586, 6.730802, 10.711452], [2.015203, 0.8948, 10.064519], [3.3586, 3.168114, 9.444737], [2.015203, 5.392493, 8.797804], [3.3586, 7.61046, 8.164593], [2.015203, 1.80207, 7.574421], [3.3586, 4.057234, 6.908327], [2.015203, 6.240551, 6.230296], [3.3586, 0.51393, 5.660445], [6.045394, 7.579174, 16.051456], [7.388791, 1.852554, 16.621307], [6.045394, 4.03587, 17.299337], [7.388791, 6.291034, 17.965432], [6.045394, 0.482644, 18.555604], [7.388791, 2.700612, 19.188815], [6.045394, 4.92499, 19.835748], [7.388791, 7.198304, 20.455529], [3.3586, 1.362302, 0.320441], [4.701997, 3.58027, 0.953652], [3.3586, 5.832261, 1.543824], [4.701997, 0.027043, 2.209919], [3.3586, 2.21036, 2.887949], [4.701997, 4.54412, 3.4578], [3.3586, 6.694467, 4.010562], [4.701997, 2.664277, 5.107683], [4.701997, 5.428828, 15.498694], [6.045394, 1.398637, 14.401573], [4.701997, 3.548984, 13.848811], [6.045394, 5.882744, 13.27896], [4.701997, 8.066061, 12.600929], [6.045394, 2.260843, 11.934835], [4.701997, 4.512834, 11.344663], [6.045394, 6.730802, 10.711452], [4.701997, 0.8948, 10.064519], [6.045394, 3.168114, 9.444737], [4.701997, 5.392493, 8.797804], [6.045394, 7.61046, 8.164593], [4.701997, 1.80207, 7.574421], [6.045394, 4.057234, 6.908327], [4.701997, 6.240551, 6.230296], [6.045394, 0.51393, 5.660445], [0.671807, 7.579174, 16.051456], [2.015203, 1.852554, 16.621307], [0.671807, 4.03587, 17.299337], [2.015203, 6.291034, 17.965432], [0.671807, 0.482644, 18.555604], [2.015203, 2.700612, 19.188815], [0.671807, 4.92499, 19.835748], [2.015203, 7.198304, 20.455529], [6.045394, 1.362302, 0.320441], [7.388791, 3.58027, 0.953652], [6.045394, 5.832261, 1.543824], [7.388791, 0.027043, 2.209919], [6.045394, 2.21036, 2.887949], [7.388791, 4.54412, 3.4578], [6.045394, 6.694467, 4.010562], [7.388791, 2.664277, 5.107683], [7.388791, 5.428828, 15.498694], [0.671807, 1.398637, 14.401573], [7.388791, 3.548984, 13.848811], [0.671807, 5.882744, 13.27896], [7.388791, 8.066061, 12.600929], [0.671807, 2.260843, 11.934835], [7.388791, 4.512834, 11.344663], [0.671807, 6.730802, 10.711452], [7.388791, 0.8948, 10.064519], [0.671807, 3.168114, 9.444737], [7.388791, 5.392493, 8.797804], [0.671807, 7.61046, 8.164593], [7.388791, 1.80207, 7.574421], [0.671807, 4.057234, 6.908327], [7.388791, 6.240551, 6.230296], [0.671807, 0.51393, 5.660445]]}, "relaxed_by_dft_angstrom": {"symbols": ["Rh", "Rh", "Rh", "Rh", "Rh", "Rh", "Rh", "Rh", "Rh", "Rh", "Rh", "Rh", "Rh", "Rh", "Rh", "Rh", "Rh", "Rh", "Rh", "Rh", "Rh", "Rh", "Rh", "Rh", "Rh", "Rh", "Rh", "Rh", "Rh", "Rh", "Rh", "Rh", "Rh", "Rh", "Rh", "Rh", "Rh", "Rh", "Rh", "Rh", "Rh", "Rh", "Rh", "Rh", "Rh", "Rh", "Rh", "Rh", "Rh", "Rh", "Rh", "Rh", "Rh", "Rh", "Rh", "Rh", "Rh", "Rh", "Rh", "Rh", "Rh", "Rh", "Rh", "Rh", "Rh", "Rh", "Rh", "Rh", "Rh", "Rh", "Rh", "Rh", "Rh", "Rh", "Rh", "Rh", "Rh", "Rh", "Rh", "Rh", "Rh", "Rh", "Rh", "Rh", "Rh", "Rh", "Rh", "Rh", "Rh", "Rh", "Rh", "Rh", "Rh", "Rh", "Rh", "Rh"], "cell": [[8.060381, 0.0, 0.0], [0.0, 8.060381, 0.0], [0.0, 0.0, 20.782022]], "positions": [[3.3586, 7.581341, 16.048625], [4.701997, 1.863163, 16.630248], [3.3586, 4.046292, 17.308897], [4.701997, 6.29341, 17.966564], [3.3586, 0.483321, 18.555436], [4.701997, 2.701338, 19.191984], [3.3586, 4.923671, 19.841101], [4.701997, 7.199623, 20.450177], [0.671807, 1.361575, 0.317271], [2.015203, 3.579593, 0.95382], [0.671807, 5.829884, 1.542692], [2.015203, 0.016621, 2.200359], [0.671807, 2.199751, 2.879008], [2.015203, 4.541954, 3.460631], [0.671807, 6.699629, 4.013869], [2.015203, 2.669439, 5.104376], [2.015203, 5.423666, 15.495387], [3.3586, 1.393475, 14.40488], [2.015203, 3.551151, 13.851642], [3.3586, 5.893353, 13.270019], [2.015203, 8.076483, 12.59137], [3.3586, 2.26322, 11.933703], [2.015203, 4.513511, 11.344831], [3.3586, 6.731529, 10.708282], [2.015203, 0.893481, 10.059166], [3.3586, 3.169433, 9.45009], [2.015203, 5.391766, 8.800973], [3.3586, 7.609784, 8.164425], [2.015203, 1.799694, 7.575553], [3.3586, 4.046812, 6.917886], [2.015203, 6.229941, 6.239237], [3.3586, 0.511763, 5.657614], [6.045394, 7.581341, 16.048625], [7.388791, 1.863163, 16.630248], [6.045394, 4.046292, 17.308897], [7.388791, 6.29341, 17.966564], [6.045394, 0.483321, 18.555436], [7.388791, 2.701338, 19.191984], [6.045394, 4.923671, 19.841101], [7.388791, 7.199623, 20.450177], [3.3586, 1.361575, 0.317271], [4.701997, 3.579593, 0.95382], [3.3586, 5.829884, 1.542692], [4.701997, 0.016621, 2.200359], [3.3586, 2.199751, 2.879008], [4.701997, 4.541954, 3.460631], [3.3586, 6.699629, 4.013869], [4.701997, 2.669439, 5.104376], [4.701997, 5.423666, 15.495387], [6.045394, 1.393475, 14.40488], [4.701997, 3.551151, 13.851642], [6.045394, 5.893353, 13.270019], [4.701997, 8.076483, 12.59137], [6.045394, 2.26322, 11.933703], [4.701997, 4.513511, 11.344831], [6.045394, 6.731529, 10.708282], [4.701997, 0.893481, 10.059166], [6.045394, 3.169433, 9.45009], [4.701997, 5.391766, 8.800973], [6.045394, 7.609784, 8.164425], [4.701997, 1.799694, 7.575553], [6.045394, 4.046812, 6.917886], [4.701997, 6.229941, 6.239237], [6.045394, 0.511763, 5.657614], [0.671807, 7.581341, 16.048625], [2.015203, 1.863163, 16.630248], [0.671807, 4.046292, 17.308897], [2.015203, 6.29341, 17.966564], [0.671807, 0.483321, 18.555436], [2.015203, 2.701338, 19.191984], [0.671807, 4.923671, 19.841101], [2.015203, 7.199623, 20.450177], [6.045394, 1.361575, 0.317271], [7.388791, 3.579593, 0.95382], [6.045394, 5.829884, 1.542692], [7.388791, 0.016621, 2.200359], [6.045394, 2.199751, 2.879008], [7.388791, 4.541954, 3.460631], [6.045394, 6.699629, 4.013869], [7.388791, 2.669439, 5.104376], [7.388791, 5.423666, 15.495387], [0.671807, 1.393475, 14.40488], [7.388791, 3.551151, 13.851642], [0.671807, 5.893353, 13.270019], [7.388791, 8.076483, 12.59137], [0.671807, 2.26322, 11.933703], [7.388791, 4.513511, 11.344831], [0.671807, 6.731529, 10.708282], [7.388791, 0.893481, 10.059166], [0.671807, 3.169433, 9.45009], [7.388791, 5.391766, 8.800973], [0.671807, 7.609784, 8.164425], [7.388791, 1.799694, 7.575553], [0.671807, 4.046812, 6.917886], [7.388791, 6.229941, 6.239237], [0.671807, 0.511763, 5.657614]]}}, {"cell": "Σ9(221) tilt boundary with one Zr", "site": "in place of one Rh, 0.3 Å from site 2, with like sites only 2.69 Å apart, 11 neighbours at 2.52–2.96 Å and the next at 3.46", "energy_from_the_grain_eV": -0.424, "k_mesh": [4, 4, 2], "energy_eV": -613638.9559537333, "stress_GPa": [[-0.5731, -0.0, -0.0], [-0.0, -1.84, 0.2718], [-0.0, 0.2718, -1.8078]], "total_site_moment_bohr_magnetons": 0.0, "start_made_by": "relaxation in the learned potential PET-OMat", "start_angstrom": {"symbols": ["Rh", "Rh", "Rh", "Rh", "Rh", "Rh", "Rh", "Rh", "Rh", "Rh", "Rh", "Rh", "Rh", "Rh", "Rh", "Rh", "Rh", "Rh", "Rh", "Rh", "Rh", "Rh", "Rh", "Rh", "Rh", "Rh", "Rh", "Rh", "Rh", "Rh", "Rh", "Rh", "Rh", "Rh", "Rh", "Rh", "Rh", "Rh", "Rh", "Rh", "Rh", "Rh", "Rh", "Rh", "Rh", "Rh", "Rh", "Rh", "Rh", "Rh", "Rh", "Rh", "Rh", "Rh", "Rh", "Rh", "Rh", "Rh", "Rh", "Rh", "Rh", "Rh", "Rh", "Rh", "Zr", "Rh", "Rh", "Rh", "Rh", "Rh", "Rh", "Rh", "Rh", "Rh", "Rh", "Rh", "Rh", "Rh", "Rh", "Rh", "Rh", "Rh", "Rh", "Rh", "Rh", "Rh", "Rh", "Rh", "Rh", "Rh", "Rh", "Rh", "Rh", "Rh", "Rh", "Rh"], "cell": [[8.060381, 0.0, 0.0], [0.0, 8.060381, 0.0], [0.0, 0.0, 20.782022]], "positions": [[3.36257, 7.549839, 16.045956], [4.702941, 1.818989, 16.663075], [3.376575, 4.030574, 17.372999], [4.702941, 6.256204, 17.989389], [3.35746, 0.444957, 18.565893], [4.702941, 2.656699, 19.224132], [3.365393, 4.892627, 19.883804], [4.702941, 7.176715, 20.467701], [0.672751, 1.349884, 0.358171], [2.014423, 3.562724, 0.977262], [0.672751, 5.815754, 1.551312], [2.017705, -0.002102, 2.215081], [0.672751, 2.178199, 2.896016], [2.014886, 4.539434, 3.470908], [0.672751, 6.691094, 4.025039], [2.016209, 2.683766, 5.113432], [2.049626, 5.283703, 15.520324], [3.346469, 1.447544, 14.4285], [2.043618, 3.620051, 13.721344], [3.360682, 5.95154, 13.31109], [2.005644, 8.116739, 12.634193], [3.366466, 2.278406, 11.91462], [2.025012, 4.556948, 11.302983], [3.355477, 6.775875, 10.722724], [2.015601, 0.9186, 10.053669], [3.363142, 3.197153, 9.441887], [2.017564, 5.427056, 8.796743], [3.359255, 7.636057, 8.162365], [2.016487, 1.822326, 7.572954], [3.360968, 4.073428, 6.91913], [2.015824, 6.255381, 6.245428], [3.360296, 0.527112, 5.651358], [6.043312, 7.549839, 16.045956], [7.376185, 1.840266, 16.674645], [6.029307, 4.030574, 17.372999], [7.40248, 6.277952, 17.974069], [6.048423, 0.444957, 18.565893], [7.391444, 2.668416, 19.22001], [6.040489, 4.892627, 19.883804], [7.394053, 7.18388, 20.460788], [3.356534, 1.337353, 0.340361], [4.702941, 3.564, 0.967432], [3.357905, 5.818007, 1.562494], [4.702941, 0.00141, 2.216264], [3.361899, 2.181964, 2.898445], [4.702941, 4.535353, 3.467578], [3.36106, 6.689747, 4.029547], [4.702941, 2.684791, 5.115505], [4.702941, 5.370574, 15.528656], [6.059413, 1.447544, 14.4285], [4.702941, 3.579925, 13.814764], [6.045201, 5.95154, 13.31109], [4.702941, 8.11671, 12.607123], [6.039416, 2.278406, 11.91462], [4.702941, 4.557059, 11.345146], [6.050406, 6.775875, 10.722724], [4.702941, 0.914659, 10.05211], [6.04274, 3.197153, 9.441887], [4.702941, 5.427181, 8.811557], [6.046627, 7.636057, 8.162365], [4.702941, 1.822653, 7.575847], [6.044914, 4.073428, 6.91913], [4.702941, 6.254622, 6.253011], [6.045587, 0.527112, 5.651358], [0.672751, 7.517195, 15.725028], [2.029697, 1.840266, 16.674645], [0.672751, 4.021948, 17.346487], [2.003402, 6.277952, 17.974069], [0.672751, 0.448398, 18.539444], [2.014438, 2.668416, 19.22001], [0.672751, 4.904838, 19.851048], [2.011829, 7.18388, 20.460788], [6.049348, 1.337353, 0.340361], [7.391459, 3.562724, 0.977262], [6.047977, 5.818007, 1.562494], [7.388178, -0.002102, 2.215081], [6.043983, 2.181964, 2.898445], [7.390996, 4.539434, 3.470908], [6.044823, 6.689747, 4.029547], [7.389673, 2.683766, 5.113432], [7.356256, 5.283703, 15.520324], [0.672751, 1.598727, 14.408375], [7.362265, 3.620051, 13.721344], [0.672751, 5.899385, 13.278483], [7.400238, 8.116739, 12.634193], [0.672751, 2.293591, 11.891862], [7.38087, 4.556948, 11.302983], [0.672751, 6.773706, 10.719791], [7.390281, 0.9186, 10.053669], [0.672751, 3.201539, 9.429912], [7.388318, 5.427056, 8.796743], [0.672751, 7.63648, 8.163606], [7.389396, 1.822326, 7.572954], [0.672751, 4.073491, 6.914132], [7.390059, 6.255381, 6.245428], [0.672751, 0.52662, 5.651105]]}, "relaxed_by_dft_angstrom": {"symbols": ["Rh", "Rh", "Rh", "Rh", "Rh", "Rh", "Rh", "Rh", "Rh", "Rh", "Rh", "Rh", "Rh", "Rh", "Rh", "Rh", "Rh", "Rh", "Rh", "Rh", "Rh", "Rh", "Rh", "Rh", "Rh", "Rh", "Rh", "Rh", "Rh", "Rh", "Rh", "Rh", "Rh", "Rh", "Rh", "Rh", "Rh", "Rh", "Rh", "Rh", "Rh", "Rh", "Rh", "Rh", "Rh", "Rh", "Rh", "Rh", "Rh", "Rh", "Rh", "Rh", "Rh", "Rh", "Rh", "Rh", "Rh", "Rh", "Rh", "Rh", "Rh", "Rh", "Rh", "Rh", "Zr", "Rh", "Rh", "Rh", "Rh", "Rh", "Rh", "Rh", "Rh", "Rh", "Rh", "Rh", "Rh", "Rh", "Rh", "Rh", "Rh", "Rh", "Rh", "Rh", "Rh", "Rh", "Rh", "Rh", "Rh", "Rh", "Rh", "Rh", "Rh", "Rh", "Rh", "Rh"], "cell": [[8.060381, 0.0, 0.0], [0.0, 8.060381, 0.0], [0.0, 0.0, 20.782022]], "positions": [[3.366717, 7.564101, 16.064207], [4.702941, 1.836498, 16.646718], [3.378873, 4.037527, 17.371347], [4.702941, 6.263371, 17.995855], [3.352627, 0.454018, 18.56243], [4.702941, 2.658441, 19.222609], [3.369048, 4.894906, 19.883733], [4.702941, 7.18179, 20.469198], [0.672751, 1.356942, 0.354448], [2.012887, 3.566027, 0.97839], [0.672751, 5.818889, 1.549064], [2.017983, 0.001491, 2.214402], [0.672751, 2.176442, 2.896587], [2.014156, 4.542865, 3.470764], [0.672751, 6.692822, 4.024403], [2.017529, 2.68518, 5.111938], [2.060024, 5.295204, 15.519814], [3.349704, 1.433556, 14.418668], [2.037158, 3.605499, 13.745789], [3.361812, 5.934588, 13.298472], [2.008509, 8.107052, 12.624048], [3.366061, 2.281955, 11.916712], [2.022378, 4.548847, 11.310093], [3.356312, 6.766443, 10.716456], [2.015749, 0.917164, 10.05595], [3.363722, 3.193697, 9.442887], [2.016781, 5.42297, 8.796011], [3.360335, 7.633602, 8.162268], [2.0172, 1.821232, 7.571197], [3.3597, 4.07486, 6.918999], [2.015066, 6.257341, 6.245574], [3.361202, 0.52826, 5.651895], [6.039165, 7.564101, 16.064207], [7.376045, 1.855782, 16.657148], [6.02701, 4.037527, 17.371347], [7.402036, 6.27674, 17.981789], [6.053256, 0.454018, 18.56243], [7.389384, 2.676289, 19.217231], [6.036834, 4.894906, 19.883733], [7.39548, 7.18712, 20.460505], [3.354436, 1.340378, 0.337631], [4.702941, 3.561689, 0.975527], [3.358963, 5.820418, 1.563557], [4.702941, 0.005222, 2.215826], [3.362004, 2.182907, 2.901135], [4.702941, 4.537342, 3.471801], [3.360221, 6.692738, 4.029364], [4.702941, 2.686508, 5.11834], [4.702941, 5.38596, 15.527165], [6.056178, 1.433556, 14.418668], [4.702941, 3.567086, 13.835047], [6.04407, 5.934588, 13.298472], [4.702941, 8.107499, 12.600104], [6.039821, 2.281955, 11.916712], [4.702941, 4.550891, 11.348632], [6.049571, 6.766443, 10.716456], [4.702941, 0.911593, 10.056477], [6.042161, 3.193697, 9.442887], [4.702941, 5.421624, 8.806814], [6.045547, 7.633602, 8.162268], [4.702941, 1.822227, 7.577951], [6.046183, 4.07486, 6.918999], [4.702941, 6.253642, 6.248298], [6.04468, 0.52826, 5.651895], [0.672751, 7.506534, 15.763063], [2.029837, 1.855782, 16.657148], [0.672751, 4.026512, 17.336919], [2.003846, 6.27674, 17.981789], [0.672751, 0.46339, 18.528983], [2.016498, 2.676289, 19.217231], [0.672751, 4.906975, 19.851028], [2.010402, 7.18712, 20.460505], [6.051446, 1.340378, 0.337631], [7.392995, 3.566027, 0.97839], [6.046919, 5.820418, 1.563557], [7.3879, 0.001491, 2.214402], [6.043878, 2.182907, 2.901135], [7.391726, 4.542865, 3.470764], [6.045661, 6.692738, 4.029364], [7.388353, 2.68518, 5.111938], [7.345858, 5.295204, 15.519814], [0.672751, 1.557167, 14.390247], [7.368724, 3.605499, 13.745789], [0.672751, 5.897961, 13.283585], [7.397373, 8.107052, 12.624048], [0.672751, 2.290904, 11.885467], [7.383504, 4.548847, 11.310093], [0.672751, 6.763425, 10.718833], [7.390134, 0.917164, 10.05595], [0.672751, 3.196884, 9.428131], [7.389101, 5.42297, 8.796011], [0.672751, 7.634425, 8.166675], [7.388683, 1.821232, 7.571197], [0.672751, 4.074558, 6.910772], [7.390816, 6.257341, 6.245574], [0.672751, 0.526309, 5.653735]]}}, {"cell": "Σ9(221) tilt boundary with one Zr", "site": "in place of one Rh, 0.2 Å from site 3, with like sites only 2.69 Å apart, 12 neighbours at 2.66–3.13 Å and the next at 3.52", "energy_from_the_grain_eV": -0.144, "k_mesh": [4, 4, 2], "energy_eV": -613638.6690221806, "stress_GPa": [[-0.976, -0.0, -0.0], [-0.0, -1.4372, -0.4415], [-0.0, -0.4415, -2.0522]], "total_site_moment_bohr_magnetons": 0.0, "start_made_by": "relaxation in the learned potential PET-OMat", "start_angstrom": {"symbols": ["Rh", "Zr", "Rh", "Rh", "Rh", "Rh", "Rh", "Rh", "Rh", "Rh", "Rh", "Rh", "Rh", "Rh", "Rh", "Rh", "Rh", "Rh", "Rh", "Rh", "Rh", "Rh", "Rh", "Rh", "Rh", "Rh", "Rh", "Rh", "Rh", "Rh", "Rh", "Rh", "Rh", "Rh", "Rh", "Rh", "Rh", "Rh", "Rh", "Rh", "Rh", "Rh", "Rh", "Rh", "Rh", "Rh", "Rh", "Rh", "Rh", "Rh", "Rh", "Rh", "Rh", "Rh", "Rh", "Rh", "Rh", "Rh", "Rh", "Rh", "Rh", "Rh", "Rh", "Rh", "Rh", "Rh", "Rh", "Rh", "Rh", "Rh", "Rh", "Rh", "Rh", "Rh", "Rh", "Rh", "Rh", "Rh", "Rh", "Rh", "Rh", "Rh", "Rh", "Rh", "Rh", "Rh", "Rh", "Rh", "Rh", "Rh", "Rh", "Rh", "Rh", "Rh", "Rh", "Rh"], "cell": [[8.060381, 0.0, 0.0], [0.0, 8.060381, 0.0], [0.0, 0.0, 20.782022]], "positions": [[3.359779, 7.553713, 16.044811], [4.702941, 2.024296, 16.548513], [3.316859, 4.125064, 17.393534], [4.702941, 6.339161, 17.983779], [3.365298, 0.532326, 18.548774], [4.702941, 2.745896, 19.2447], [3.360703, 4.977358, 19.878469], [4.702941, 7.243004, 20.46181], [0.672751, 1.394737, 0.334406], [2.01731, 3.614281, 0.967357], [0.672751, 5.861175, 1.558853], [2.016632, 0.049704, 2.223773], [0.672751, 2.235216, 2.877204], [2.015737, 4.565624, 3.486777], [0.672751, 6.722324, 4.021609], [2.014216, 2.65194, 5.10244], [2.007998, 5.405193, 15.502787], [3.331695, 1.337242, 14.35316], [2.019269, 3.518203, 13.867876], [3.363009, 5.860176, 13.273582], [2.00169, 8.022154, 12.555856], [3.361428, 2.241385, 11.914667], [2.01805, 4.486271, 11.346077], [3.361893, 6.701925, 10.694089], [2.014565, 0.871655, 10.048988], [3.357413, 3.150941, 9.4407], [2.014505, 5.368826, 8.794143], [3.359237, 7.588529, 8.161516], [2.015332, 1.785101, 7.576685], [3.359576, 4.026798, 6.911257], [2.015807, 6.206544, 6.232837], [3.358817, 0.503055, 5.677215], [6.046103, 7.553713, 16.044811], [7.386729, 1.899864, 16.616544], [6.089024, 4.125064, 17.393534], [7.405212, 6.375117, 17.992683], [6.040584, 0.532326, 18.548774], [7.387397, 2.729216, 19.210044], [6.045179, 4.977358, 19.878469], [7.400852, 7.225241, 20.49376], [3.359155, 1.393329, 0.332096], [4.702941, 3.624203, 1.000363], [3.3609, 5.864151, 1.570549], [4.702941, 0.048582, 2.211816], [3.357831, 2.231786, 2.881497], [4.702941, 4.565411, 3.492846], [3.359862, 6.726455, 4.023836], [4.702941, 2.649701, 5.104075], [4.702941, 5.372829, 15.511132], [6.074187, 1.337242, 14.35316], [4.702941, 3.510423, 13.832285], [6.042873, 5.860176, 13.273582], [4.702941, 8.043466, 12.574114], [6.044454, 2.241385, 11.914667], [4.702941, 4.493549, 11.319811], [6.043989, 6.701925, 10.694089], [4.702941, 0.869643, 10.053408], [6.048469, 3.150941, 9.4407], [4.702941, 5.370069, 8.789738], [6.046645, 7.588529, 8.161516], [4.702941, 1.783527, 7.577253], [6.046306, 4.026798, 6.911257], [4.702941, 6.206661, 6.23243], [6.047065, 0.503055, 5.677215], [0.672751, 7.590035, 16.057208], [2.019153, 1.899864, 16.616544], [0.672751, 4.073913, 17.333543], [2.000671, 6.375117, 17.992683], [0.672751, 0.521298, 18.56683], [2.018485, 2.729216, 19.210044], [0.672751, 4.957006, 19.854071], [2.00503, 7.225241, 20.49376], [6.046727, 1.393329, 0.332096], [7.388572, 3.614281, 0.967357], [6.044982, 5.864151, 1.570549], [7.38925, 0.049704, 2.223773], [6.048052, 2.231786, 2.881497], [7.390145, 4.565624, 3.486777], [6.04602, 6.726455, 4.023836], [7.391666, 2.65194, 5.10244], [7.397885, 5.405193, 15.502787], [0.672751, 1.356666, 14.392367], [7.386613, 3.518203, 13.867876], [0.672751, 5.856036, 13.263197], [7.404192, 8.022154, 12.555856], [0.672751, 2.237075, 11.931072], [7.387832, 4.486271, 11.346077], [0.672751, 6.702642, 10.693793], [7.391318, 0.871655, 10.048988], [0.672751, 3.150797, 9.450714], [7.391377, 5.368826, 8.794143], [0.672751, 7.586304, 8.157808], [7.390551, 1.785101, 7.576685], [0.672751, 4.027973, 6.916709], [7.390075, 6.206544, 6.232837], [0.672751, 0.501104, 5.674895]]}, "relaxed_by_dft_angstrom": {"symbols": ["Rh", "Zr", "Rh", "Rh", "Rh", "Rh", "Rh", "Rh", "Rh", "Rh", "Rh", "Rh", "Rh", "Rh", "Rh", "Rh", "Rh", "Rh", "Rh", "Rh", "Rh", "Rh", "Rh", "Rh", "Rh", "Rh", "Rh", "Rh", "Rh", "Rh", "Rh", "Rh", "Rh", "Rh", "Rh", "Rh", "Rh", "Rh", "Rh", "Rh", "Rh", "Rh", "Rh", "Rh", "Rh", "Rh", "Rh", "Rh", "Rh", "Rh", "Rh", "Rh", "Rh", "Rh", "Rh", "Rh", "Rh", "Rh", "Rh", "Rh", "Rh", "Rh", "Rh", "Rh", "Rh", "Rh", "Rh", "Rh", "Rh", "Rh", "Rh", "Rh", "Rh", "Rh", "Rh", "Rh", "Rh", "Rh", "Rh", "Rh", "Rh", "Rh", "Rh", "Rh", "Rh", "Rh", "Rh", "Rh", "Rh", "Rh", "Rh", "Rh", "Rh", "Rh", "Rh", "Rh"], "cell": [[8.060381, 0.0, 0.0], [0.0, 8.060381, 0.0], [0.0, 0.0, 20.782022]], "positions": [[3.359147, 7.547339, 16.040777], [4.702941, 2.007368, 16.55913], [3.31642, 4.123424, 17.384708], [4.702941, 6.348973, 17.98406], [3.364082, 0.532709, 18.544384], [4.702941, 2.747151, 19.245676], [3.363485, 4.975037, 19.872815], [4.702941, 7.238828, 20.462725], [0.672751, 1.396001, 0.332215], [2.019605, 3.614306, 0.968172], [0.672751, 5.856712, 1.565091], [2.015574, 0.051455, 2.225375], [0.672751, 2.23698, 2.880164], [2.01861, 4.564135, 3.481637], [0.672751, 6.716321, 4.024104], [2.013165, 2.656228, 5.104397], [2.004303, 5.3981, 15.50276], [3.337474, 1.347746, 14.357195], [2.015615, 3.51537, 13.860402], [3.366842, 5.860771, 13.27862], [1.998949, 8.020635, 12.56298], [3.359856, 2.239658, 11.919032], [2.018178, 4.484842, 11.344102], [3.36025, 6.701855, 10.696813], [2.014995, 0.869454, 10.050216], [3.358829, 3.150613, 9.441485], [2.015174, 5.369537, 8.7949], [3.358825, 7.591112, 8.162555], [2.01434, 1.785289, 7.577046], [3.360951, 4.029488, 6.908712], [2.016612, 6.210006, 6.234914], [3.358682, 0.50746, 5.673964], [6.046736, 7.547339, 16.040777], [7.383391, 1.907717, 16.613507], [6.089463, 4.123424, 17.384708], [7.407883, 6.37867, 17.992173], [6.041801, 0.532709, 18.544384], [7.384533, 2.727811, 19.205746], [6.042397, 4.975037, 19.872815], [7.400748, 7.222656, 20.495206], [3.3585, 1.390912, 0.329541], [4.702941, 3.621214, 1.006629], [3.360178, 5.865025, 1.570362], [4.702941, 0.049565, 2.210192], [3.356835, 2.230421, 2.883385], [4.702941, 4.567582, 3.490555], [3.360433, 6.72693, 4.024523], [4.702941, 2.652746, 5.103481], [4.702941, 5.374527, 15.519902], [6.068408, 1.347746, 14.357195], [4.702941, 3.517538, 13.823013], [6.039041, 5.860771, 13.27862], [4.702941, 8.03869, 12.583365], [6.046026, 2.239658, 11.919032], [4.702941, 4.49604, 11.319334], [6.045632, 6.701855, 10.696813], [4.702941, 0.870218, 10.058097], [6.047054, 3.150613, 9.441485], [4.702941, 5.372859, 8.789949], [6.047057, 7.591112, 8.162555], [4.702941, 1.783245, 7.579002], [6.044931, 4.029488, 6.908712], [4.702941, 6.209519, 6.233196], [6.0472, 0.50746, 5.673964], [0.672751, 7.578568, 16.052513], [2.022492, 1.907717, 16.613507], [0.672751, 4.076435, 17.338951], [1.998, 6.37867, 17.992173], [0.672751, 0.527647, 18.562591], [2.021349, 2.727811, 19.205746], [0.672751, 4.956717, 19.85109], [2.005135, 7.222656, 20.495206], [6.047383, 1.390912, 0.329541], [7.386277, 3.614306, 0.968172], [6.045705, 5.865025, 1.570362], [7.390308, 0.051455, 2.225375], [6.049047, 2.230421, 2.883385], [7.387273, 4.564135, 3.481637], [6.045449, 6.72693, 4.024523], [7.392717, 2.656228, 5.104397], [7.401579, 5.3981, 15.50276], [0.672751, 1.356396, 14.393204], [7.390268, 3.51537, 13.860402], [0.672751, 5.849705, 13.262775], [7.406934, 8.020635, 12.56298], [0.672751, 2.231879, 11.928649], [7.387704, 4.484842, 11.344102], [0.672751, 6.699925, 10.697441], [7.390888, 0.869454, 10.050216], [0.672751, 3.150541, 9.449279], [7.390709, 5.369537, 8.7949], [0.672751, 7.586931, 8.159205], [7.391543, 1.785289, 7.577046], [0.672751, 4.031207, 6.917089], [7.38927, 6.210006, 6.234914], [0.672751, 0.501604, 5.671635]]}}, {"cell": "Σ9(221) tilt boundary with one Zr", "site": "in place of one Rh, 0.2 Å from site 4, with like sites only 2.69 Å apart, 11 neighbours at 2.65–2.88 Å and the next at 3.53", "energy_from_the_grain_eV": -0.139, "k_mesh": [4, 4, 2], "energy_eV": -613638.6779406804, "stress_GPa": [[-1.1881, -0.0, -0.0], [-0.0, -2.1433, -0.1764], [-0.0, -0.1764, -1.4135]], "total_site_moment_bohr_magnetons": 0.0, "start_made_by": "relaxation in the learned potential PET-OMat", "start_angstrom": {"symbols": ["Rh", "Rh", "Rh", "Rh", "Rh", "Rh", "Rh", "Rh", "Rh", "Rh", "Rh", "Rh", "Rh", "Rh", "Rh", "Rh", "Rh", "Rh", "Rh", "Rh", "Rh", "Rh", "Rh", "Rh", "Rh", "Rh", "Rh", "Rh", "Rh", "Rh", "Rh", "Rh", "Rh", "Rh", "Rh", "Rh", "Rh", "Rh", "Rh", "Rh", "Rh", "Rh", "Rh", "Rh", "Rh", "Rh", "Rh", "Rh", "Rh", "Rh", "Rh", "Rh", "Rh", "Rh", "Rh", "Rh", "Rh", "Rh", "Rh", "Rh", "Rh", "Rh", "Rh", "Rh", "Rh", "Rh", "Zr", "Rh", "Rh", "Rh", "Rh", "Rh", "Rh", "Rh", "Rh", "Rh", "Rh", "Rh", "Rh", "Rh", "Rh", "Rh", "Rh", "Rh", "Rh", "Rh", "Rh", "Rh", "Rh", "Rh", "Rh", "Rh", "Rh", "Rh", "Rh", "Rh"], "cell": [[8.060381, 0.0, 0.0], [0.0, 8.060381, 0.0], [0.0, 0.0, 20.782022]], "positions": [[3.39507, 7.624312, 16.118599], [4.702941, 1.939508, 16.604998], [3.352755, 4.101639, 17.303004], [4.702941, 6.310564, 18.000041], [3.377421, 0.536754, 18.593146], [4.702941, 2.739488, 19.183343], [3.352263, 4.945852, 19.846677], [4.702941, 7.215617, 20.47233], [0.672751, 1.390819, 0.329548], [2.013238, 3.608013, 0.962902], [0.672751, 5.858384, 1.581571], [2.01477, 0.043796, 2.218924], [0.672751, 2.230248, 2.879653], [2.018421, 4.556299, 3.490734], [0.672751, 6.714363, 4.019074], [2.014968, 2.649498, 5.108436], [2.037398, 5.589959, 15.414702], [3.361984, 1.354716, 14.401968], [2.014281, 3.53738, 13.912279], [3.374711, 5.827268, 13.196621], [2.01642, 8.046584, 12.592456], [3.358121, 2.242547, 11.948366], [2.013865, 4.470951, 11.334156], [3.359432, 6.705532, 10.699551], [2.015053, 0.873816, 10.067916], [3.359723, 3.140471, 9.448441], [2.015989, 5.367033, 8.796972], [3.35947, 7.588569, 8.168543], [2.015758, 1.775836, 7.579754], [3.358916, 4.024689, 6.919856], [2.016226, 6.20805, 6.237774], [3.359928, 0.499622, 5.6706], [6.010812, 7.624312, 16.118599], [7.355909, 1.830594, 16.649405], [6.053128, 4.101639, 17.303004], [7.387211, 6.330801, 17.985174], [6.028462, 0.536754, 18.593146], [7.389603, 2.742581, 19.206921], [6.053619, 4.945852, 19.846677], [7.390738, 7.227008, 20.469296], [3.368624, 1.383867, 0.347209], [4.702941, 3.607483, 0.963832], [3.356262, 5.846102, 1.557518], [4.702941, 0.043096, 2.204782], [3.359571, 2.22843, 2.886108], [4.702941, 4.556753, 3.48365], [3.363156, 6.71647, 4.017187], [4.702941, 2.652177, 5.108089], [4.702941, 5.503214, 15.474118], [6.043899, 1.354716, 14.401968], [4.702941, 3.531201, 13.904605], [6.031171, 5.827268, 13.196621], [4.702941, 8.045919, 12.586924], [6.047761, 2.242547, 11.948366], [4.702941, 4.466984, 11.328413], [6.046451, 6.705532, 10.699551], [4.702941, 0.874037, 10.065669], [6.046159, 3.140471, 9.448441], [4.702941, 5.367224, 8.794696], [6.046412, 7.588569, 8.168543], [4.702941, 1.776989, 7.579511], [6.046967, 4.024689, 6.919856], [4.702941, 6.207861, 6.236377], [6.045954, 0.499622, 5.6706], [0.672751, 7.631309, 16.123595], [2.049974, 1.830594, 16.649405], [0.672751, 4.046349, 17.105775], [2.018671, 6.330801, 17.985174], [0.672751, 0.526307, 18.587834], [2.016279, 2.742581, 19.206921], [0.672751, 4.954468, 19.848807], [2.015144, 7.227008, 20.469296], [6.037258, 1.383867, 0.347209], [7.392644, 3.608013, 0.962902], [6.04962, 5.846102, 1.557518], [7.391112, 0.043796, 2.218924], [6.046311, 2.22843, 2.886108], [7.387461, 4.556299, 3.490734], [6.042726, 6.71647, 4.017187], [7.390914, 2.649498, 5.108436], [7.368485, 5.589959, 15.414702], [0.672751, 1.360646, 14.412991], [7.391601, 3.53738, 13.912279], [0.672751, 5.842825, 13.208981], [7.389463, 8.046584, 12.592456], [0.672751, 2.243396, 11.956891], [7.392017, 4.470951, 11.334156], [0.672751, 6.705349, 10.699657], [7.390829, 0.873816, 10.067916], [0.672751, 3.140154, 9.450871], [7.389893, 5.367033, 8.796972], [0.672751, 7.588361, 8.168437], [7.390124, 1.775836, 7.579754], [0.672751, 4.024353, 6.920951], [7.389656, 6.20805, 6.237774], [0.672751, 0.497517, 5.670729]]}, "relaxed_by_dft_angstrom": {"symbols": ["Rh", "Rh", "Rh", "Rh", "Rh", "Rh", "Rh", "Rh", "Rh", "Rh", "Rh", "Rh", "Rh", "Rh", "Rh", "Rh", "Rh", "Rh", "Rh", "Rh", "Rh", "Rh", "Rh", "Rh", "Rh", "Rh", "Rh", "Rh", "Rh", "Rh", "Rh", "Rh", "Rh", "Rh", "Rh", "Rh", "Rh", "Rh", "Rh", "Rh", "Rh", "Rh", "Rh", "Rh", "Rh", "Rh", "Rh", "Rh", "Rh", "Rh", "Rh", "Rh", "Rh", "Rh", "Rh", "Rh", "Rh", "Rh", "Rh", "Rh", "Rh", "Rh", "Rh", "Rh", "Rh", "Rh", "Zr", "Rh", "Rh", "Rh", "Rh", "Rh", "Rh", "Rh", "Rh", "Rh", "Rh", "Rh", "Rh", "Rh", "Rh", "Rh", "Rh", "Rh", "Rh", "Rh", "Rh", "Rh", "Rh", "Rh", "Rh", "Rh", "Rh", "Rh", "Rh", "Rh"], "cell": [[8.060381, 0.0, 0.0], [0.0, 8.060381, 0.0], [0.0, 0.0, 20.782022]], "positions": [[3.399722, 7.612992, 16.094158], [4.702941, 1.913491, 16.629271], [3.35631, 4.090409, 17.305844], [4.702941, 6.312555, 17.993403], [3.381985, 0.525869, 18.595449], [4.702941, 2.733133, 19.190116], [3.349617, 4.945862, 19.836693], [4.702941, 7.207242, 20.47577], [0.672751, 1.385983, 0.332654], [2.012395, 3.605194, 0.957066], [0.672751, 5.855132, 1.589014], [2.013784, 0.042621, 2.221651], [0.672751, 2.236174, 2.877491], [2.018296, 4.5533, 3.487619], [0.672751, 6.713989, 4.02122], [2.014669, 2.652889, 5.11067], [2.030129, 5.569673, 15.425187], [3.365671, 1.381011, 14.408492], [2.0126, 3.545977, 13.890865], [3.374236, 5.839788, 13.208716], [2.016871, 8.056071, 12.602097], [3.359004, 2.242101, 11.942984], [2.013705, 4.481577, 11.336738], [3.358712, 6.713648, 10.705876], [2.015435, 0.876337, 10.065724], [3.359582, 3.14397, 9.449009], [2.015944, 5.371404, 8.801519], [3.358981, 7.590568, 8.167964], [2.015525, 1.777658, 7.580244], [3.358343, 4.028598, 6.922304], [2.017289, 6.208135, 6.237999], [3.359478, 0.503149, 5.66706], [6.006161, 7.612992, 16.094158], [7.364209, 1.810094, 16.656934], [6.049572, 4.090409, 17.305844], [7.388158, 6.335209, 17.978908], [6.023898, 0.525869, 18.595449], [7.389773, 2.735584, 19.203593], [6.056266, 4.945862, 19.836693], [7.39298, 7.221979, 20.467984], [3.370738, 1.377325, 0.351774], [4.702941, 3.606289, 0.96034], [3.354438, 5.840798, 1.557107], [4.702941, 0.039313, 2.212162], [3.357744, 2.229365, 2.887794], [4.702941, 4.554756, 3.479968], [3.364971, 6.713844, 4.017614], [4.702941, 2.65909, 5.110716], [4.702941, 5.480729, 15.480413], [6.040212, 1.381011, 14.408492], [4.702941, 3.542714, 13.870867], [6.031647, 5.839788, 13.208716], [4.702941, 8.052864, 12.597448], [6.046879, 2.242101, 11.942984], [4.702941, 4.47907, 11.328095], [6.047171, 6.713648, 10.705876], [4.702941, 0.872998, 10.061716], [6.0463, 3.14397, 9.449009], [4.702941, 5.370959, 8.79929], [6.046901, 7.590568, 8.167964], [4.702941, 1.779447, 7.579277], [6.047539, 4.028598, 6.922304], [4.702941, 6.210264, 6.238469], [6.046404, 0.503149, 5.66706], [0.672751, 7.62175, 16.098519], [2.041674, 1.810094, 16.656934], [0.672751, 4.026838, 17.116396], [2.017724, 6.335209, 17.978908], [0.672751, 0.522099, 18.5853], [2.01611, 2.735584, 19.203593], [0.672751, 4.954327, 19.842363], [2.012902, 7.221979, 20.467984], [6.035144, 1.377325, 0.351774], [7.393488, 3.605194, 0.957066], [6.051444, 5.840798, 1.557107], [7.392098, 0.042621, 2.221651], [6.048138, 2.229365, 2.887794], [7.387586, 4.5533, 3.487619], [6.040911, 6.713844, 4.017614], [7.391213, 2.652889, 5.11067], [7.375753, 5.569673, 15.425187], [0.672751, 1.386526, 14.413082], [7.393282, 3.545977, 13.890865], [0.672751, 5.858425, 13.220531], [7.389012, 8.056071, 12.602097], [0.672751, 2.243732, 11.950132], [7.392177, 4.481577, 11.336738], [0.672751, 6.715273, 10.706109], [7.390447, 0.876337, 10.065724], [0.672751, 3.143928, 9.450623], [7.389938, 5.371404, 8.801519], [0.672751, 7.590084, 8.169492], [7.390357, 1.777658, 7.580244], [0.672751, 4.028593, 6.921957], [7.388593, 6.208135, 6.237999], [0.672751, 0.499277, 5.669654]]}}, {"cell": "clean Σ5(100) twist boundary", "k_mesh": [4, 4, 2], "energy_eV": -641516.1895458375, "stress_GPa": [[0.8023, 0.0, -0.0], [0.0, 0.8023, -0.0], [-0.0, -0.0, -0.1472]], "total_site_moment_bohr_magnetons": 0.0, "start_made_by": "relaxation in the learned potential PET-OMat", "start_angstrom": {"symbols": ["Rh", "Rh", "Rh", "Rh", "Rh", "Rh", "Rh", "Rh", "Rh", "Rh", "Rh", "Rh", "Rh", "Rh", "Rh", "Rh", "Rh", "Rh", "Rh", "Rh", "Rh", "Rh", "Rh", "Rh", "Rh", "Rh", "Rh", "Rh", "Rh", "Rh", "Rh", "Rh", "Rh", "Rh", "Rh", "Rh", "Rh", "Rh", "Rh", "Rh", "Rh", "Rh", "Rh", "Rh", "Rh", "Rh", "Rh", "Rh", "Rh", "Rh", "Rh", "Rh", "Rh", "Rh", "Rh", "Rh", "Rh", "Rh", "Rh", "Rh", "Rh", "Rh", "Rh", "Rh", "Rh", "Rh", "Rh", "Rh", "Rh", "Rh", "Rh", "Rh", "Rh", "Rh", "Rh", "Rh", "Rh", "Rh", "Rh", "Rh", "Rh", "Rh", "Rh", "Rh", "Rh", "Rh", "Rh", "Rh", "Rh", "Rh", "Rh", "Rh", "Rh", "Rh", "Rh", "Rh", "Rh", "Rh", "Rh", "Rh"], "cell": [[8.060381, -2.686794, 0.0], [2.686794, 8.060381, 0.0], [0.0, 0.0, 19.503282]], "positions": [[8.083359, 2.701958, 15.791338], [2.668111, 2.695696, 15.791338], [2.692072, 5.36479, 15.791338], [8.062528, -2.67476, 15.519738], [8.059397, 0.032864, 15.791338], [9.422802, 4.045449, 17.599945], [4.035563, 4.025347, 17.599945], [6.715907, 1.372307, 17.599945], [1.328668, 1.352205, 17.599945], [1.345544, 4.042224, 17.627482], [0.002148, 0.012033, 0.010569], [8.048191, 0.004111, 0.010569], [8.054606, 2.713164, 0.010569], [2.696864, 2.68449, 0.010569], [2.703279, 5.393543, 0.010569], [1.328668, 1.352205, 1.924476], [1.345544, 4.042224, 1.896938], [9.422802, 4.045449, 1.924476], [4.035563, 4.025347, 1.924476], [6.715907, 1.372307, 1.924476], [2.668111, 2.695696, 3.733082], [2.692072, 5.36479, 3.733082], [5.375735, 2.698827, 4.004682], [8.059397, 0.032864, 3.733082], [8.083359, 2.701958, 3.733082], [2.972624, 6.206444, 13.484723], [7.778846, -0.80879, 13.484723], [7.241705, 2.98251, 13.484723], [9.405925, 1.35543, 13.756323], [3.509765, 2.415144, 13.484723], [7.537876, 1.098317, 11.676117], [1.602657, 2.174174, 11.676117], [9.148812, 3.22348, 11.676117], [3.213594, 4.299337, 11.676117], [5.375735, 2.698827, 11.64858], [9.405925, 1.35543, 9.76221], [3.480039, 2.423431, 9.76221], [2.964337, 6.176718, 9.76221], [7.787133, -0.779064, 9.76221], [7.271431, 2.974223, 9.76221], [3.213594, 4.299337, 7.848304], [8.062528, -2.67476, 7.875841], [7.537876, 1.098317, 7.848304], [1.602657, 2.174174, 7.848304], [9.148812, 3.22348, 7.848304], [7.778846, -0.80879, 6.039697], [7.241705, 2.98251, 6.039697], [9.405925, 1.35543, 5.768097], [3.509765, 2.415144, 6.039697], [2.972624, 6.206444, 6.039697], [2.709772, 0.015165, 15.791338], [8.041698, 5.382489, 15.791338], [5.378866, -0.008797, 15.791338], [5.375735, 2.698827, 15.519738], [5.372603, 5.406451, 15.791338], [4.049214, 1.358655, 17.599945], [6.722357, -1.34824, 17.599945], [4.029113, 6.745894, 17.599945], [6.702255, 4.038999, 17.599945], [4.032338, -1.331364, 17.627482], [5.375735, 2.698827, 0.010569], [5.361397, 5.377698, 0.010569], [2.681018, 0.026371, 0.010569], [8.070451, 5.371283, 0.010569], [5.390072, 0.019956, 0.010569], [6.702255, 4.038999, 1.924476], [4.032338, -1.331364, 1.896938], [4.049214, 1.358655, 1.924476], [6.722357, -1.34824, 1.924476], [4.029113, 6.745894, 1.924476], [8.041698, 5.382489, 3.733082], [5.378866, -0.008797, 3.733082], [8.062528, -2.67476, 4.004682], [5.372603, 5.406451, 3.733082], [2.709772, 0.015165, 3.733082], [5.659418, 0.832857, 13.484723], [5.092052, 4.564797, 13.484723], [1.868117, 0.295716, 13.484723], [4.032338, -1.331364, 13.756323], [8.883352, 5.101938, 13.484723], [4.851082, 6.471904, 11.676117], [6.976245, 4.860968, 11.676117], [3.775225, 0.536686, 11.676117], [5.900388, -1.07425, 11.676117], [8.062528, -2.67476, 11.64858], [4.032338, -1.331364, 9.76221], [8.853626, 5.110225, 9.76221], [5.65113, 0.803131, 9.76221], [5.100339, 4.594523, 9.76221], [1.897844, 0.287429, 9.76221], [5.900388, -1.07425, 7.848304], [5.375735, 2.698827, 7.875841], [4.851082, 6.471904, 7.848304], [6.976245, 4.860968, 7.848304], [3.775225, 0.536686, 7.848304], [5.092052, 4.564797, 6.039697], [1.868117, 0.295716, 6.039697], [4.032338, -1.331364, 5.768097], [8.883352, 5.101938, 6.039697], [5.659418, 0.832857, 6.039697]]}, "relaxed_by_dft_angstrom": {"symbols": ["Rh", "Rh", "Rh", "Rh", "Rh", "Rh", "Rh", "Rh", "Rh", "Rh", "Rh", "Rh", "Rh", "Rh", "Rh", "Rh", "Rh", "Rh", "Rh", "Rh", "Rh", "Rh", "Rh", "Rh", "Rh", "Rh", "Rh", "Rh", "Rh", "Rh", "Rh", "Rh", "Rh", "Rh", "Rh", "Rh", "Rh", "Rh", "Rh", "Rh", "Rh", "Rh", "Rh", "Rh", "Rh", "Rh", "Rh", "Rh", "Rh", "Rh", "Rh", "Rh", "Rh", "Rh", "Rh", "Rh", "Rh", "Rh", "Rh", "Rh", "Rh", "Rh", "Rh", "Rh", "Rh", "Rh", "Rh", "Rh", "Rh", "Rh", "Rh", "Rh", "Rh", "Rh", "Rh", "Rh", "Rh", "Rh", "Rh", "Rh", "Rh", "Rh", "Rh", "Rh", "Rh", "Rh", "Rh", "Rh", "Rh", "Rh", "Rh", "Rh", "Rh", "Rh", "Rh", "Rh", "Rh", "Rh", "Rh", "Rh"], "cell": [[8.060381, -2.686794, 0.0], [2.686794, 8.060381, 0.0], [0.0, 0.0, 19.503282]], "positions": [[8.09272, 2.694908, 15.78222], [2.65875, 2.702746, 15.78222], [2.685023, 5.35543, 15.78222], [8.062528, -2.674761, 15.528626], [8.066447, 0.042224, 15.78222], [9.417969, 4.045945, 17.601695], [4.03606, 4.030181, 17.601695], [6.71541, 1.367473, 17.601695], [1.333501, 1.351709, 17.601695], [1.345544, 4.042224, 17.639641], [0.002147, 0.012033, 0.010569], [8.04953, 7.3e-05, 0.010569], [8.050569, 2.711825, 0.010569], [2.700901, 2.685829, 0.010569], [2.701939, 5.397581, 0.010569], [1.333501, 1.351709, 1.922726], [1.345544, 4.042224, 1.884779], [9.417969, 4.045945, 1.922726], [4.03606, 4.030181, 1.922726], [6.71541, 1.367473, 1.922726], [2.65875, 2.702746, 3.7422], [2.685023, 5.35543, 3.7422], [5.375735, 2.698827, 3.995795], [8.066447, 0.042224, 3.7422], [8.09272, 2.694908, 3.7422], [2.9726, 6.218163, 13.493841], [7.778869, -0.820509, 13.493841], [7.229986, 2.982486, 13.493841], [9.405925, 1.35543, 13.747436], [3.521483, 2.415168, 13.493841], [7.535373, 1.094152, 11.674367], [1.606822, 2.171672, 11.674367], [9.144648, 3.225982, 11.674367], [3.216097, 4.303502, 11.674367], [5.375735, 2.698827, 11.63642], [9.405925, 1.35543, 9.76221], [3.477612, 2.426925, 9.76221], [2.960843, 6.174292, 9.76221], [7.790626, -0.776638, 9.76221], [7.273857, 2.970729, 9.76221], [3.216097, 4.303502, 7.850054], [8.062528, -2.674761, 7.888], [7.535373, 1.094152, 7.850054], [1.606822, 2.171672, 7.850054], [9.144648, 3.225982, 7.850054], [7.778869, -0.820509, 6.030579], [7.229986, 2.982486, 6.030579], [9.405925, 1.35543, 5.776985], [3.521483, 2.415168, 6.030579], [2.9726, 6.218163, 6.030579], [2.719132, 0.008115, 15.78222], [8.032337, 5.389539, 15.78222], [5.371816, -0.018158, 15.78222], [5.375735, 2.698827, 15.528626], [5.379654, 5.415812, 15.78222], [4.044381, 1.359152, 17.601695], [6.722853, -1.343407, 17.601695], [4.028616, 6.741061, 17.601695], [6.707088, 4.038502, 17.601695], [4.032338, -1.331364, 17.639641], [5.375735, 2.698827, 0.010569], [5.362737, 5.373661, 0.010569], [2.676981, 0.025032, 0.010569], [8.074489, 5.372622, 0.010569], [5.388733, 0.023993, 0.010569], [6.707088, 4.038502, 1.922726], [4.032338, -1.331364, 1.884779], [4.044381, 1.359152, 1.922726], [6.722853, -1.343407, 1.922726], [4.028616, 6.741061, 1.922726], [8.032337, 5.389539, 3.7422], [5.371816, -0.018158, 3.7422], [8.062528, -2.674761, 3.995795], [5.379654, 5.415812, 3.7422], [2.719132, 0.008115, 3.7422], [5.659394, 0.844576, 13.493841], [5.092076, 4.553078, 13.493841], [1.856399, 0.295693, 13.493841], [4.032338, -1.331364, 13.747436], [8.895071, 5.101961, 13.493841], [4.84858, 6.46774, 11.674367], [6.98041, 4.858465, 11.674367], [3.77106, 0.539189, 11.674367], [5.90289, -1.070086, 11.674367], [8.062528, -2.674761, 11.63642], [4.032338, -1.331364, 9.76221], [8.8512, 5.113719, 9.76221], [5.647637, 0.800705, 9.76221], [5.103833, 4.596949, 9.76221], [1.90027, 0.283935, 9.76221], [5.90289, -1.070086, 7.850054], [5.375735, 2.698827, 7.888], [4.84858, 6.46774, 7.850054], [6.98041, 4.858465, 7.850054], [3.77106, 0.539189, 7.850054], [5.092076, 4.553078, 6.030579], [1.856399, 0.295693, 6.030579], [4.032338, -1.331364, 5.776985], [8.895071, 5.101961, 6.030579], [5.659394, 0.844576, 6.030579]]}}, {"cell": "Σ5(100) twist boundary with one Zr", "site": "in place of one Rh, 0.0 Å from site 2, 12 neighbours at 2.77–2.82 Å and the next at 3.74", "energy_from_the_grain_eV": -0.556, "k_mesh": [4, 4, 2], "energy_eV": -639298.8823127912, "stress_GPa": [[-0.2396, 0.0, -0.0], [0.0, -0.2396, -0.0], [-0.0, -0.0, -1.3892]], "total_site_moment_bohr_magnetons": 0.0, "start_made_by": "relaxation in the learned potential PET-OMat", "start_angstrom": {"symbols": ["Rh", "Rh", "Rh", "Rh", "Rh", "Rh", "Rh", "Rh", "Rh", "Rh", "Rh", "Rh", "Rh", "Rh", "Rh", "Rh", "Rh", "Rh", "Rh", "Rh", "Rh", "Rh", "Rh", "Rh", "Rh", "Rh", "Rh", "Rh", "Rh", "Rh", "Rh", "Rh", "Rh", "Rh", "Rh", "Rh", "Rh", "Rh", "Rh", "Rh", "Rh", "Rh", "Rh", "Rh", "Rh", "Rh", "Rh", "Rh", "Rh", "Rh", "Rh", "Rh", "Rh", "Rh", "Rh", "Rh", "Rh", "Rh", "Rh", "Rh", "Rh", "Rh", "Rh", "Rh", "Rh", "Rh", "Rh", "Rh", "Rh", "Rh", "Rh", "Rh", "Rh", "Rh", "Rh", "Rh", "Rh", "Rh", "Rh", "Rh", "Rh", "Rh", "Rh", "Rh", "Rh", "Rh", "Rh", "Rh", "Rh", "Rh", "Rh", "Rh", "Rh", "Rh", "Rh", "Rh", "Rh", "Zr", "Rh", "Rh"], "cell": [[8.060381, -2.686794, 0.0], [2.686794, 8.060381, 0.0], [0.0, 0.0, 19.503282]], "positions": [[8.092192, 2.697572, 15.7858], [2.660712, 2.70702, 15.7858], [2.684934, 5.360143, 15.7858], [8.063245, -2.671292, 15.53427], [8.06797, 0.044448, 15.7858], [9.41562, 4.0485, 17.602607], [4.035864, 4.036716, 17.602607], [6.717041, 1.367875, 17.602607], [1.337285, 1.356092, 17.602607], [1.346261, 4.045693, 17.633201], [0.002864, 0.015502, 0.002411], [8.052981, 0.00027, 0.003848], [8.048015, 2.71256, 0.003848], [2.704889, 2.692031, 0.003848], [2.699922, 5.404322, 0.003848], [1.317647, 1.374239, 1.898457], [1.346261, 4.045693, 1.882874], [9.435258, 4.030353, 1.898457], [4.017716, 4.017078, 1.898457], [6.735189, 1.387513, 1.898457], [2.659442, 2.703839, 3.739948], [2.688115, 5.358873, 3.739948], [5.376452, 2.702296, 3.99725], [8.064789, 0.045718, 3.739948], [8.093462, 2.700752, 3.739948], [2.976417, 6.219702, 13.50271], [7.776486, -0.815111, 13.50271], [7.232633, 2.989056, 13.50271], [9.406642, 1.358899, 13.762611], [3.52027, 2.415536, 13.50271], [7.535477, 1.09937, 11.690298], [1.60579, 2.174527, 11.690298], [9.147114, 3.230064, 11.690298], [3.217428, 4.305221, 11.690298], [5.376452, 2.702296, 11.651226], [9.406642, 1.358899, 9.781548], [3.476296, 2.452352, 9.794712], [2.939602, 6.175727, 9.794712], [7.813301, -0.771136, 9.794712], [7.276607, 2.95224, 9.794712], [3.217153, 4.298093, 7.867711], [8.063245, -2.671292, 7.905451], [7.535752, 1.106498, 7.867711], [1.598662, 2.174802, 7.867711], [9.154242, 3.229789, 7.867711], [7.74247, -0.799832, 6.034184], [7.247912, 3.023071, 6.034184], [9.406642, 1.358899, 5.781396], [3.504991, 2.38152, 6.034184], [3.010433, 6.204424, 6.034184], [2.721487, 0.012497, 15.785225], [8.031416, 5.392095, 15.785225], [5.373446, -0.016327, 15.785225], [5.376452, 2.702296, 15.53427], [5.379459, 5.420918, 15.785225], [4.046603, 1.36277, 17.600186], [6.723718, -1.341442, 17.600186], [4.029185, 6.746035, 17.600186], [6.7063, 4.041822, 17.600186], [4.033055, -1.327895, 17.639176], [5.376452, 2.702296, 0.002411], [5.363226, 5.377799, 0.008031], [2.678368, 0.028728, 0.008031], [8.074537, 5.375863, 0.008031], [5.389678, 0.026793, 0.008031], [6.709354, 4.039877, 1.9149], [4.033055, -1.327895, 1.883995], [4.043549, 1.364714, 1.9149], [6.725663, -1.338388, 1.9149], [4.02724, 6.742981, 1.9149], [8.048493, 5.392073, 3.713698], [5.373468, 0.000751, 3.713698], [8.063245, -2.671292, 3.99725], [5.379437, 5.403841, 3.713698], [2.70441, 0.012518, 3.713698], [5.659924, 0.849818, 13.50361], [5.092981, 4.554773, 13.50361], [1.855343, 0.298975, 13.50361], [4.033055, -1.327895, 13.755929], [8.897562, 5.105617, 13.50361], [4.849065, 6.471948, 11.686356], [6.980387, 4.861701, 11.686356], [3.772517, 0.54289, 11.686356], [5.903839, -1.067357, 11.686356], [8.063245, -2.671292, 11.651226], [4.033055, -1.327895, 9.778508], [8.849424, 5.115695, 9.780313], [5.649847, 0.801682, 9.780313], [5.103058, 4.60291, 9.780313], [1.90348, 0.288897, 9.780313], [5.90901, -1.064518, 7.879743], [5.376452, 2.702296, 7.905451], [4.843894, 6.469109, 7.879743], [6.983226, 4.85653, 7.879743], [3.769678, 0.548061, 7.879743], [5.067496, 4.524599, 6.035527], [1.825169, 0.324459, 6.035527], [4.033055, -1.327895, 5.786943], [8.927736, 5.080132, 6.035527], [5.685409, 0.879993, 6.035527]]}, "relaxed_by_dft_angstrom": {"symbols": ["Rh", "Rh", "Rh", "Rh", "Rh", "Rh", "Rh", "Rh", "Rh", "Rh", "Rh", "Rh", "Rh", "Rh", "Rh", "Rh", "Rh", "Rh", "Rh", "Rh", "Rh", "Rh", "Rh", "Rh", "Rh", "Rh", "Rh", "Rh", "Rh", "Rh", "Rh", "Rh", "Rh", "Rh", "Rh", "Rh", "Rh", "Rh", "Rh", "Rh", "Rh", "Rh", "Rh", "Rh", "Rh", "Rh", "Rh", "Rh", "Rh", "Rh", "Rh", "Rh", "Rh", "Rh", "Rh", "Rh", "Rh", "Rh", "Rh", "Rh", "Rh", "Rh", "Rh", "Rh", "Rh", "Rh", "Rh", "Rh", "Rh", "Rh", "Rh", "Rh", "Rh", "Rh", "Rh", "Rh", "Rh", "Rh", "Rh", "Rh", "Rh", "Rh", "Rh", "Rh", "Rh", "Rh", "Rh", "Rh", "Rh", "Rh", "Rh", "Rh", "Rh", "Rh", "Rh", "Rh", "Rh", "Zr", "Rh", "Rh"], "cell": [[8.060381, -2.686794, 0.0], [2.686794, 8.060381, 0.0], [0.0, 0.0, 19.503282]], "positions": [[8.089312, 2.697868, 15.787218], [2.663592, 2.706723, 15.787218], [2.685231, 5.363023, 15.787218], [8.063245, -2.671292, 15.53831], [8.067673, 0.041568, 15.787218], [9.416026, 4.049973, 17.601588], [4.037335, 4.036309, 17.601588], [6.715568, 1.368283, 17.601588], [1.336878, 1.354619, 17.601588], [1.346261, 4.045693, 17.630049], [0.002864, 0.015502, 0.005573], [8.0516, 0.003541, 0.002591], [8.051284, 2.713941, 0.002591], [2.70162, 2.69065, 0.002591], [2.701304, 5.401051, 0.002591], [1.319863, 1.373603, 1.898476], [1.346261, 4.045693, 1.882815], [9.433041, 4.030988, 1.898476], [4.018351, 4.019294, 1.898476], [6.734553, 1.385298, 1.898476], [2.662356, 2.70724, 3.741798], [2.684714, 5.361787, 3.741798], [5.376452, 2.702296, 3.997991], [8.06819, 0.042805, 3.741798], [8.090548, 2.697351, 3.741798], [2.974074, 6.219549, 13.502628], [7.77883, -0.814957, 13.502628], [7.232786, 2.986711, 13.502628], [9.406642, 1.358899, 13.761469], [3.520118, 2.41788, 13.502628], [7.537326, 1.096025, 11.691287], [1.609136, 2.176377, 11.691287], [9.143768, 3.228215, 11.691287], [3.215577, 4.308567, 11.691287], [5.376452, 2.702296, 11.650447], [9.406642, 1.358899, 9.781538], [3.478079, 2.453529, 9.791918], [2.938425, 6.17751, 9.791918], [7.814479, -0.772919, 9.791918], [7.274825, 2.951062, 9.791918], [3.219778, 4.295885, 7.865341], [8.063245, -2.671292, 7.902592], [7.533126, 1.108707, 7.865341], [1.596453, 2.172176, 7.865341], [9.156451, 3.232415, 7.865341], [7.728221, -0.790814, 6.03538], [7.25693, 3.03732, 6.03538], [9.406642, 1.358899, 5.792051], [3.495974, 2.367272, 6.03538], [3.024682, 6.195405, 6.03538], [2.721288, 0.013595, 15.784606], [8.031615, 5.390996, 15.784606], [5.374545, -0.016128, 15.784606], [5.376452, 2.702296, 15.53831], [5.378359, 5.42072, 15.784606], [4.046321, 1.361684, 17.601197], [6.722633, -1.341161, 17.601197], [4.030271, 6.745753, 17.601197], [6.706582, 4.042908, 17.601197], [4.033055, -1.327895, 17.638307], [5.376452, 2.702296, 0.005573], [5.362719, 5.377797, 0.00787], [2.678365, 0.029236, 0.00787], [8.074538, 5.375356, 0.00787], [5.390185, 0.026795, 0.00787], [6.706748, 4.037788, 1.915752], [4.033055, -1.327895, 1.884508], [4.046155, 1.366803, 1.915752], [6.727753, -1.340995, 1.915752], [4.025151, 6.745587, 1.915752], [8.04928, 5.390819, 3.710783], [5.374722, 0.001536, 3.710783], [8.063245, -2.671292, 3.997991], [5.378182, 5.403055, 3.710783], [2.703624, 0.013773, 3.710783], [5.659496, 0.848601, 13.502635], [5.093407, 4.55599, 13.502635], [1.856559, 0.298547, 13.502635], [4.033055, -1.327895, 13.750896], [8.896345, 5.106045, 13.502635], [4.847991, 6.471919, 11.68583], [6.980416, 4.860628, 11.68583], [3.772488, 0.543963, 11.68583], [5.904913, -1.067328, 11.68583], [8.063245, -2.671292, 11.650447], [4.033055, -1.327895, 9.777442], [8.849845, 5.115139, 9.779198], [5.650402, 0.802101, 9.779198], [5.102502, 4.60249, 9.779198], [1.903059, 0.289452, 9.779198], [5.907256, -1.070071, 7.881141], [5.376452, 2.702296, 7.902592], [4.845648, 6.474663, 7.881141], [6.977673, 4.858285, 7.881141], [3.775231, 0.546306, 7.881141], [5.070657, 4.523902, 6.036324], [1.824471, 0.321297, 6.036324], [4.033055, -1.327895, 5.795708], [8.928433, 5.083294, 6.036324], [5.682247, 0.88069, 6.036324]]}}, {"cell": "Σ5(100) twist boundary with one Zr", "site": "in place of one Rh, 0.1 Å from site 3, with like sites only 2.67 Å apart, 12 neighbours at 2.67–2.79 Å and the next at 3.71", "energy_from_the_grain_eV": -0.247, "k_mesh": [4, 4, 2], "energy_eV": -639298.575958833, "stress_GPa": [[-0.4304, 0.0898, 0.0252], [0.0898, -0.4585, -0.317], [0.0252, -0.317, -1.2812]], "total_site_moment_bohr_magnetons": 0.0, "start_made_by": "relaxation in the learned potential PET-OMat", "start_angstrom": {"symbols": ["Rh", "Rh", "Rh", "Rh", "Rh", "Rh", "Rh", "Rh", "Rh", "Rh", "Rh", "Rh", "Rh", "Rh", "Rh", "Rh", "Rh", "Zr", "Rh", "Rh", "Rh", "Rh", "Rh", "Rh", "Rh", "Rh", "Rh", "Rh", "Rh", "Rh", "Rh", "Rh", "Rh", "Rh", "Rh", "Rh", "Rh", "Rh", "Rh", "Rh", "Rh", "Rh", "Rh", "Rh", "Rh", "Rh", "Rh", "Rh", "Rh", "Rh", "Rh", "Rh", "Rh", "Rh", "Rh", "Rh", "Rh", "Rh", "Rh", "Rh", "Rh", "Rh", "Rh", "Rh", "Rh", "Rh", "Rh", "Rh", "Rh", "Rh", "Rh", "Rh", "Rh", "Rh", "Rh", "Rh", "Rh", "Rh", "Rh", "Rh", "Rh", "Rh", "Rh", "Rh", "Rh", "Rh", "Rh", "Rh", "Rh", "Rh", "Rh", "Rh", "Rh", "Rh", "Rh", "Rh", "Rh", "Rh", "Rh", "Rh"], "cell": [[8.060381, -2.686794, 0.0], [2.686794, 8.060381, 0.0], [0.0, 0.0, 19.503282]], "positions": [[8.096984, 2.674176, 15.778386], [2.653006, 2.677468, 15.771499], [2.690316, 5.335528, 15.773066], [8.065535, -2.686592, 15.528583], [8.069932, 0.026661, 15.777783], [9.420737, 4.023823, 17.601682], [4.057201, 3.992686, 17.574523], [6.703145, 1.334319, 17.577142], [1.349187, 1.346338, 17.583065], [1.350911, 4.021084, 17.63226], [0.02027, -0.002335, -0.025905], [8.052865, -0.020441, 0.006433], [8.043647, 2.682077, -0.010451], [2.702344, 2.654537, 0.004407], [2.711629, 5.356384, -0.014039], [1.320057, 1.274449, 1.923865], [1.350173, 3.987498, 1.886325], [9.443908, 4.02345, 1.995368], [4.001522, 4.009424, 1.923966], [6.723435, 1.383445, 1.922577], [2.650486, 2.640621, 3.743889], [2.724548, 5.261163, 3.814006], [5.361845, 2.700217, 4.011233], [8.071282, -0.002375, 3.733243], [8.054411, 2.606402, 3.783845], [2.969526, 6.243694, 13.497969], [7.774256, -0.797659, 13.489783], [7.226584, 3.011888, 13.501424], [9.405493, 1.374041, 13.743952], [3.522003, 2.443474, 13.487268], [7.532486, 1.122438, 11.681335], [1.604924, 2.200478, 11.680166], [9.141801, 3.253926, 11.680193], [3.211296, 4.332342, 11.678497], [5.375602, 2.728083, 11.640364], [9.402409, 1.388191, 9.772154], [3.475632, 2.45564, 9.771583], [2.958755, 6.206766, 9.770485], [7.788209, -0.742322, 9.772336], [7.272068, 3.001048, 9.771867], [3.210528, 4.334202, 7.863303], [8.066393, -2.633924, 7.903375], [7.530883, 1.128344, 7.862663], [1.605483, 2.207369, 7.863388], [9.142214, 3.259897, 7.864432], [7.775446, -0.783105, 6.049947], [7.224556, 3.036134, 6.056362], [9.398537, 1.375773, 5.798864], [3.520793, 2.451049, 6.044945], [2.964445, 6.257147, 6.051764], [2.724291, -0.015518, 15.776132], [8.034472, 5.36948, 15.777488], [5.378767, -0.032519, 15.769768], [5.37246, 2.694191, 15.527058], [5.383607, 5.3989, 15.77756], [4.043098, 1.336899, 17.594325], [6.728118, -1.363038, 17.591655], [4.031399, 6.718228, 17.594476], [6.711198, 4.013929, 17.593714], [4.021901, -1.340163, 17.61741], [5.375436, 2.676465, 0.001518], [5.3668, 5.347573, 0.004497], [2.686345, -0.004318, 0.005236], [8.067804, 5.361436, -0.025494], [5.395079, 0.006839, -0.001257], [6.696901, 4.015805, 1.932163], [4.083229, -1.365663, 1.880867], [4.046448, 1.331754, 1.917035], [6.711961, -1.338257, 1.924056], [4.069506, 6.699954, 1.928119], [7.998034, 5.398714, 3.794001], [5.379741, -0.017643, 3.75492], [8.104502, -2.657718, 4.041925], [5.392957, 5.395642, 3.74339], [2.739204, -0.031442, 3.749267], [5.656137, 0.870691, 13.495172], [5.087997, 4.578647, 13.487852], [1.855284, 0.323985, 13.499681], [4.035669, -1.314123, 13.746476], [8.895452, 5.12893, 13.490387], [4.844805, 6.496073, 11.680393], [6.978882, 4.886791, 11.67924], [3.768981, 0.566681, 11.67988], [5.899084, -1.043598, 11.677475], [8.061123, -2.646146, 11.639958], [4.029278, -1.298157, 9.772557], [8.849993, 5.143997, 9.770582], [5.644638, 0.833655, 9.772125], [5.100233, 4.629306, 9.772472], [1.899463, 0.314513, 9.774235], [5.901523, -1.034164, 7.862384], [5.372414, 2.735522, 7.901633], [4.844108, 6.50017, 7.865865], [6.977314, 4.896563, 7.865128], [3.771295, 0.575032, 7.864533], [5.084371, 4.58818, 6.04655], [1.866537, 0.332224, 6.046037], [4.014789, -1.283485, 5.831417], [8.901692, 5.136543, 6.053481], [5.657988, 0.881801, 6.038325]]}, "relaxed_by_dft_angstrom": {"symbols": ["Rh", "Rh", "Rh", "Rh", "Rh", "Rh", "Rh", "Rh", "Rh", "Rh", "Rh", "Rh", "Rh", "Rh", "Rh", "Rh", "Rh", "Zr", "Rh", "Rh", "Rh", "Rh", "Rh", "Rh", "Rh", "Rh", "Rh", "Rh", "Rh", "Rh", "Rh", "Rh", "Rh", "Rh", "Rh", "Rh", "Rh", "Rh", "Rh", "Rh", "Rh", "Rh", "Rh", "Rh", "Rh", "Rh", "Rh", "Rh", "Rh", "Rh", "Rh", "Rh", "Rh", "Rh", "Rh", "Rh", "Rh", "Rh", "Rh", "Rh", "Rh", "Rh", "Rh", "Rh", "Rh", "Rh", "Rh", "Rh", "Rh", "Rh", "Rh", "Rh", "Rh", "Rh", "Rh", "Rh", "Rh", "Rh", "Rh", "Rh", "Rh", "Rh", "Rh", "Rh", "Rh", "Rh", "Rh", "Rh", "Rh", "Rh", "Rh", "Rh", "Rh", "Rh", "Rh", "Rh", "Rh", "Rh", "Rh", "Rh"], "cell": [[8.060381, -2.686794, 0.0], [2.686794, 8.060381, 0.0], [0.0, 0.0, 19.503282]], "positions": [[8.092999, 2.669615, 15.779986], [2.65656, 2.671623, 15.770274], [2.692831, 5.333375, 15.772901], [8.066339, -2.687949, 15.536141], [8.070494, 0.021687, 15.781179], [9.419918, 4.020149, 17.605233], [4.060702, 3.989637, 17.573705], [6.702322, 1.326679, 17.578616], [1.35076, 1.346585, 17.584168], [1.352284, 4.020701, 17.630026], [0.013108, -0.014389, -0.015866], [8.05226, -0.026411, 0.005442], [8.049564, 2.680333, -0.00613], [2.700418, 2.65127, 0.002546], [2.707025, 5.355757, -0.011277], [1.315822, 1.271758, 1.923405], [1.347511, 3.986286, 1.889264], [9.44364, 4.018166, 2.009711], [3.996628, 4.00699, 1.922105], [6.729165, 1.381648, 1.916834], [2.652553, 2.630185, 3.742457], [2.726819, 5.251798, 3.82205], [5.362866, 2.692185, 4.000518], [8.069293, -0.006607, 3.732747], [8.045346, 2.599781, 3.78621], [2.968079, 6.246329, 13.499407], [7.775248, -0.792786, 13.489174], [7.230168, 3.016134, 13.500776], [9.405286, 1.378436, 13.740815], [3.521496, 2.451182, 13.485301], [7.532715, 1.126544, 11.68073], [1.60554, 2.203053, 11.678936], [9.14186, 3.25884, 11.678075], [3.212588, 4.337583, 11.677495], [5.375527, 2.732186, 11.641218], [9.402339, 1.39208, 9.772499], [3.474915, 2.459289, 9.771118], [2.95951, 6.209578, 9.768743], [7.787957, -0.737507, 9.772456], [7.270528, 3.005815, 9.769462], [3.210177, 4.336366, 7.861609], [8.065345, -2.630136, 7.900975], [7.529797, 1.134565, 7.861841], [1.603373, 2.209633, 7.863431], [9.143231, 3.26485, 7.864734], [7.775443, -0.777512, 6.051172], [7.228901, 3.044596, 6.058107], [9.396128, 1.37631, 5.810756], [3.517893, 2.454322, 6.043061], [2.96619, 6.26002, 6.052706], [2.723661, -0.017232, 15.776626], [8.034597, 5.365467, 15.781019], [5.380797, -0.03518, 15.767796], [5.373557, 2.689167, 15.526847], [5.382591, 5.393597, 15.780524], [4.043716, 1.332917, 17.597082], [6.729317, -1.36933, 17.59192], [4.028654, 6.715855, 17.595834], [6.713525, 4.00933, 17.595759], [4.016444, -1.34154, 17.615579], [5.376585, 2.674181, 0.002021], [5.364492, 5.34631, 0.004994], [2.68499, -0.008738, 0.008066], [8.071588, 5.352639, -0.023597], [5.396666, 0.001399, -0.001328], [6.695265, 4.016223, 1.930444], [4.08692, -1.37336, 1.882876], [4.046356, 1.326244, 1.914462], [6.716626, -1.346196, 1.923373], [4.063061, 6.694582, 1.93], [7.997591, 5.396636, 3.798434], [5.380432, -0.01818, 3.752014], [8.109854, -2.662649, 4.025149], [5.391026, 5.38725, 3.741283], [2.739884, -0.03661, 3.747389], [5.654842, 0.873885, 13.494886], [5.088979, 4.586824, 13.486518], [1.85906, 0.328834, 13.499609], [4.037544, -1.307546, 13.738278], [8.894996, 5.134586, 13.49054], [4.844503, 6.500212, 11.680947], [6.97915, 4.890597, 11.679866], [3.770286, 0.570257, 11.678135], [5.900502, -1.039104, 11.675587], [8.060873, -2.642182, 11.64132], [4.03027, -1.29594, 9.770523], [8.851241, 5.147913, 9.768956], [5.643236, 0.838064, 9.771115], [5.100176, 4.63273, 9.771325], [1.899728, 0.317191, 9.773537], [5.902518, -1.029652, 7.861476], [5.370124, 2.738647, 7.896996], [4.845572, 6.504094, 7.864063], [6.976731, 4.900677, 7.864925], [3.770569, 0.57992, 7.864268], [5.080863, 4.594165, 6.044666], [1.868659, 0.335901, 6.045448], [4.017333, -1.278208, 5.832307], [8.900179, 5.144662, 6.057464], [5.658412, 0.884155, 6.03467]]}}, {"cell": "Σ5(100) twist boundary with one Zr", "site": "in place of one Rh, 0.2 Å from site 1, with like sites only 2.46 Å apart, 10 neighbours at 2.48–2.79 Å and the next at 3.20", "energy_from_the_grain_eV": -0.246, "k_mesh": [4, 4, 2], "energy_eV": -639298.5727782074, "stress_GPa": [[-0.2523, 0.0895, 0.3634], [0.0895, -0.2987, 0.3021], [0.3634, 0.3021, -1.3601]], "total_site_moment_bohr_magnetons": 0.0, "start_made_by": "relaxation in the learned potential PET-OMat", "start_angstrom": {"symbols": ["Rh", "Rh", "Rh", "Rh", "Rh", "Rh", "Rh", "Rh", "Rh", "Rh", "Rh", "Rh", "Rh", "Rh", "Rh", "Rh", "Rh", "Rh", "Rh", "Rh", "Rh", "Rh", "Rh", "Rh", "Rh", "Rh", "Rh", "Rh", "Rh", "Rh", "Rh", "Rh", "Rh", "Rh", "Rh", "Rh", "Rh", "Rh", "Rh", "Rh", "Rh", "Rh", "Rh", "Rh", "Rh", "Rh", "Rh", "Rh", "Rh", "Rh", "Rh", "Rh", "Rh", "Rh", "Rh", "Rh", "Rh", "Rh", "Rh", "Rh", "Rh", "Rh", "Rh", "Rh", "Rh", "Rh", "Rh", "Rh", "Rh", "Rh", "Rh", "Rh", "Rh", "Rh", "Zr", "Rh", "Rh", "Rh", "Rh", "Rh", "Rh", "Rh", "Rh", "Rh", "Rh", "Rh", "Rh", "Rh", "Rh", "Rh", "Rh", "Rh", "Rh", "Rh", "Rh", "Rh", "Rh", "Rh", "Rh", "Rh"], "cell": [[8.060381, -2.686794, 0.0], [2.686794, 8.060381, 0.0], [0.0, 0.0, 19.503282]], "positions": [[8.125705, 2.72187, 15.767678], [2.688029, 2.729806, 15.78876], [2.718775, 5.380374, 15.782705], [8.078966, -2.657372, 15.529704], [8.101669, 0.061688, 15.781472], [9.449748, 4.080049, 17.594043], [4.073358, 4.055971, 17.593021], [6.754861, 1.385957, 17.595317], [1.368638, 1.376065, 17.599421], [1.385678, 4.073668, 17.633076], [0.049938, 0.038123, 0.002639], [8.074821, 0.044986, -0.011707], [8.085791, 2.742086, -0.004349], [2.740991, 2.712227, -0.001274], [2.724331, 5.414774, -0.023988], [1.382967, 1.393052, 1.897127], [1.391768, 4.095616, 1.86178], [9.450581, 4.083527, 1.911692], [4.075941, 4.076032, 1.898776], [6.76595, 1.383112, 1.917478], [2.700198, 2.821415, 3.716605], [2.730152, 5.436534, 3.731877], [5.377642, 2.65692, 4.003995], [8.164648, 0.061927, 3.744922], [8.125233, 2.722641, 3.747148], [2.941295, 6.206694, 13.487387], [7.748263, -0.835697, 13.508206], [7.195564, 2.964322, 13.501618], [9.386831, 1.349546, 13.750088], [3.490226, 2.391438, 13.498417], [7.502906, 1.077306, 11.685438], [1.573801, 2.151777, 11.684156], [9.109461, 3.203714, 11.685663], [3.181164, 4.283323, 11.686791], [5.339048, 2.680131, 11.647492], [9.364393, 1.335434, 9.776522], [3.43961, 2.408004, 9.773175], [2.923713, 6.149085, 9.779487], [7.75323, -0.792403, 9.779115], [7.232445, 2.947639, 9.774203], [3.179219, 4.286406, 7.862677], [7.97617, -2.700988, 7.937152], [7.49182, 1.073482, 7.857183], [1.560866, 2.176321, 7.879918], [9.104896, 3.195891, 7.859937], [7.737867, -0.841558, 6.022877], [7.191021, 2.95183, 6.029896], [9.384411, 1.347035, 5.794069], [3.467457, 2.370362, 6.027477], [2.944971, 6.202065, 6.053028], [2.752258, 0.03692, 15.768787], [8.057192, 5.419525, 15.789046], [5.40704, 0.002623, 15.782948], [5.393221, 2.712445, 15.534273], [5.41261, 5.440688, 15.776306], [4.079641, 1.385814, 17.596714], [6.758311, -1.319349, 17.597195], [4.064785, 6.767433, 17.594371], [6.736381, 4.062284, 17.595023], [4.066277, -1.298731, 17.634962], [5.433007, 2.747253, -0.019328], [5.400141, 5.4157, 0.003688], [2.715325, 0.052814, 0.011158], [8.124428, 5.38908, -0.011987], [5.425169, 0.053705, 0.005837], [6.739419, 4.05737, 1.905691], [4.072344, -1.298982, 1.871397], [4.101436, 1.398568, 1.898631], [6.772017, -1.325864, 1.909475], [4.070868, 6.785118, 1.921939], [8.032746, 5.412532, 3.734157], [5.483506, -0.021782, 3.740551], [8.050875, -2.651107, 3.99522], [5.42586, 5.396453, 3.738488], [2.803306, 0.097087, 3.894257], [5.627906, 0.829748, 13.489105], [5.055359, 4.537585, 13.509627], [1.824768, 0.275708, 13.497259], [4.010947, -1.338968, 13.747093], [8.86509, 5.081264, 13.499764], [4.816273, 6.448293, 11.681418], [6.948002, 4.836619, 11.687147], [3.738893, 0.518182, 11.680561], [5.86906, -1.088924, 11.687636], [8.026054, -2.692286, 11.643709], [3.995412, -1.358484, 9.777737], [8.809572, 5.091124, 9.781454], [5.614652, 0.780644, 9.774845], [5.068529, 4.56687, 9.781095], [1.861344, 0.26464, 9.772743], [5.865811, -1.092924, 7.862768], [5.328709, 2.67385, 7.89305], [4.811742, 6.419271, 7.88788], [6.946435, 4.811248, 7.874103], [3.736091, 0.512764, 7.876983], [5.054643, 4.52672, 6.031786], [1.786477, 0.262277, 6.150017], [4.020348, -1.388202, 5.833657], [8.861955, 5.06764, 6.037338], [5.602714, 0.819611, 6.051353]]}, "relaxed_by_dft_angstrom": {"symbols": ["Rh", "Rh", "Rh", "Rh", "Rh", "Rh", "Rh", "Rh", "Rh", "Rh", "Rh", "Rh", "Rh", "Rh", "Rh", "Rh", "Rh", "Rh", "Rh", "Rh", "Rh", "Rh", "Rh", "Rh", "Rh", "Rh", "Rh", "Rh", "Rh", "Rh", "Rh", "Rh", "Rh", "Rh", "Rh", "Rh", "Rh", "Rh", "Rh", "Rh", "Rh", "Rh", "Rh", "Rh", "Rh", "Rh", "Rh", "Rh", "Rh", "Rh", "Rh", "Rh", "Rh", "Rh", "Rh", "Rh", "Rh", "Rh", "Rh", "Rh", "Rh", "Rh", "Rh", "Rh", "Rh", "Rh", "Rh", "Rh", "Rh", "Rh", "Rh", "Rh", "Rh", "Rh", "Zr", "Rh", "Rh", "Rh", "Rh", "Rh", "Rh", "Rh", "Rh", "Rh", "Rh", "Rh", "Rh", "Rh", "Rh", "Rh", "Rh", "Rh", "Rh", "Rh", "Rh", "Rh", "Rh", "Rh", "Rh", "Rh"], "cell": [[8.060381, -2.686794, 0.0], [2.686794, 8.060381, 0.0], [0.0, 0.0, 19.503282]], "positions": [[8.129543, 2.731381, 15.763516], [2.694019, 2.736163, 15.792216], [2.725751, 5.381735, 15.782158], [8.083991, -2.652116, 15.537748], [8.102293, 0.064025, 15.781522], [9.455231, 4.081284, 17.590404], [4.076969, 4.059666, 17.59539], [6.754213, 1.395963, 17.591725], [1.371668, 1.379928, 17.599308], [1.38422, 4.076479, 17.629871], [0.055061, 0.043624, 0.003104], [8.076041, 0.053002, -0.011752], [8.089308, 2.747258, -0.00355], [2.741175, 2.713328, 0.001308], [2.727583, 5.417568, -0.025132], [1.383761, 1.397213, 1.896725], [1.397487, 4.098103, 1.865592], [9.457705, 4.088552, 1.916544], [4.077062, 4.077116, 1.896618], [6.77134, 1.391313, 1.920674], [2.717342, 2.823903, 3.717593], [2.741395, 5.448694, 3.733759], [5.386095, 2.647608, 3.985367], [8.177309, 0.060153, 3.746109], [8.135926, 2.73161, 3.752655], [2.934376, 6.203713, 13.486314], [7.744352, -0.838192, 13.510752], [7.192283, 2.956329, 13.499556], [9.381857, 1.344735, 13.744066], [3.482931, 2.383885, 13.499656], [7.500107, 1.071761, 11.685762], [1.569929, 2.146626, 11.683857], [9.10568, 3.200228, 11.683991], [3.177925, 4.278707, 11.687088], [5.333871, 2.67423, 11.649838], [9.360518, 1.331159, 9.775509], [3.434652, 2.40274, 9.773481], [2.920173, 6.145506, 9.778344], [7.750395, -0.796856, 9.774958], [7.229501, 2.94186, 9.774433], [3.178202, 4.281978, 7.863105], [7.971881, -2.705174, 7.92722], [7.488983, 1.070912, 7.85632], [1.553683, 2.171708, 7.877129], [9.100931, 3.191193, 7.85549], [7.729698, -0.838333, 6.018267], [7.182935, 2.947069, 6.026526], [9.383468, 1.33932, 5.79686], [3.455999, 2.366349, 6.041846], [2.941251, 6.19685, 6.059677], [2.755529, 0.045661, 15.766587], [8.065139, 5.430268, 15.790736], [5.414077, 0.011261, 15.787254], [5.396461, 2.719095, 15.539671], [5.419238, 5.443774, 15.77624], [4.082109, 1.391298, 17.597756], [6.761392, -1.312586, 17.60162], [4.068714, 6.771345, 17.59383], [6.743704, 4.070158, 17.594581], [4.069872, -1.291739, 17.634281], [5.436863, 2.75331, -0.014202], [5.406115, 5.420366, 0.003503], [2.718301, 0.057559, 0.013507], [8.130293, 5.392642, -0.011409], [5.427726, 0.059754, 0.01132], [6.744666, 4.065841, 1.907451], [4.074713, -1.29665, 1.872626], [4.106539, 1.401475, 1.901297], [6.773957, -1.321184, 1.90605], [4.069675, 6.785204, 1.916937], [8.026861, 5.422994, 3.737457], [5.492276, -0.015205, 3.738998], [8.064201, -2.642943, 3.985666], [5.427697, 5.397627, 3.737553], [2.787157, 0.096981, 3.886216], [5.622474, 0.823428, 13.48668], [5.049067, 4.535375, 13.513377], [1.822016, 0.266793, 13.495924], [4.007472, -1.343517, 13.742988], [8.8596, 5.072916, 13.501121], [4.810513, 6.442409, 11.679159], [6.942538, 4.832117, 11.688362], [3.734001, 0.512969, 11.679426], [5.865542, -1.094142, 11.688104], [8.021073, -2.695694, 11.644361], [3.991889, -1.365499, 9.778305], [8.802912, 5.086436, 9.781867], [5.612513, 0.773255, 9.775552], [5.065884, 4.557898, 9.781424], [1.855354, 0.259109, 9.770627], [5.861593, -1.10165, 7.859894], [5.326457, 2.670115, 7.893087], [4.81041, 6.414967, 7.888379], [6.939191, 4.806078, 7.871693], [3.736073, 0.508718, 7.881352], [5.04763, 4.519973, 6.025887], [1.803236, 0.252917, 6.157875], [4.008767, -1.381839, 5.842841], [8.861225, 5.066262, 6.030688], [5.593203, 0.816514, 6.054802]]}}], "run_times": ["r²SCAN equation of state in the DFT code (1 atoms): 7 s on 16 vCPUs (AMD EPYC).", "vibrations with the learned potential PET-OMat (108 atoms): 112 s on 16 vCPUs (AMD EPYC).", "search for sites, and vibrations, with the learned potential PET-OMat, 4 runs (88 to 108 atoms): 76 to 171 s each on 16 vCPUs (Intel Xeon).", "r²SCAN relaxation, 14 runs (88 to 108 atoms): 40 to 1,056 s each on 16 vCPUs (AMD EPYC, Intel Xeon).", "search for the boundary's structure with the learned potential PET-OMat, 3 runs (88 to 100 atoms): 59 to 96 s each on 16 vCPUs (AMD EPYC)."]}